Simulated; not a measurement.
{"material": "Te in Ir at 450 K", "family": "solutes at the grain boundaries of liners, plugs and other chip metals", "design": {"metal": "Ir", "solute": "Te", "kelvin": 450}, "subject": "A solute's segregation to high-angle grain boundaries of a metal", "method": "The DFT code: r²SCAN with PAW at 420 eV and Gaussian smearing of 0.2 eV, extrapolated to none, with spin where the host is Co, and a starting spin on solutes that may keep one. One solute lies in a crystal of 96 to 128 atoms, or at one of three high-angle boundaries in a periodic bicrystal of 80 to 112. The learned potential PET-OMat (or PET-MAD, for Ti, and for O and F in Co, Mo and W) picks up to four sites at each, and DFT relaxes them. The boundaries' widths, the harmonic vibrations and the thermal expansion come from such a potential. White and Coghlan's isotherm combines the sites. Each energy is corrected, from DFT's stress, for the strain that the cell would release if the grain could swell or the boundary widen. The boundary's stiffness is the potential's.", "check_against_measurements": {"summary": "No usable free energy of one solute was found measured in any of these metals, so the checks are on others. On fourteen pairs in Cu, Ni, Al, Pt and Nb, the change between two solutes was 0.28 eV off, against 0.46 for predicting no change, and on ten in Fe it was 0.55 against 0.35, mostly since P and S were 1.1 and 0.7 eV too strong, with nearly every large change in the right direction. The measured values were about 0.6 of ours, so the error grows with the strength. Four pairs in hcp metals were checked, which is too few for a verdict. Ca and Y in Mg (−0.37 and −0.25 eV) were near the −0.32 and −0.27 that we derived from single boundaries' profiles (Mouhib 2024, whose own value from the peak is about −0.16, and Robson 2016). Co and Cr in Zr were too strong by 1.2 and 0.5 eV, against tracer diffusion's −0.07 and 0 (Corvalán Moya 2007), and the cause is unchecked. In an as-grown Ru film, which needn't be at equilibrium, one impurity that segregates in our calculation wasn't enriched at the boundaries (Wang and co-workers). Nothing checks the deepest site or the added volume, and the clean boundaries' energies, which the reports print, failed a check against hot metals, by threefold in W and Mo.", "properties": {"free energy of segregation to the boundaries": {"bar": "unchecked", "least_change_taken_as_resolved": "0.7 eV"}}, "failed": {"a clean boundary's energy": "an error in a change of 0.60 in the logarithm, against a bar of 0.30 and 0.50 for predicting no change"}}, "limits": "Three ordered boundaries stand for a polycrystal's. The sites fill independently, so solutes neither attract nor repel one another, beyond their own images 5 to 10 Å away. Whether the solute would dissolve or precipitate isn't tested. A site is set aside if the boundary rebuilds around it and stays so without the solute. In the small cell one grain can slide about 1 Å towards a solute. Such sites are kept, and their number is rough. A solute with no preference comes out near −0.05 eV, since the sites that are counted can make several monolayers. The boundaries in Ti, hcp Co and Au include twins or other boundaries of low energy, since some that are more general rebuild in the potential. r²SCAN in the DFT code gives hcp Co a fault of −75 mJ/m², against a measured 27 (Korner 1983), and magnetises Pd, which is held nonmagnetic here. The causes are unchecked. A solute with spin starts from one state in each cell, and no lower one is sought. In test cells of non-magnetic metals, of which only Cu's had a grain boundary, other starts lowered none by more than 0.13 eV, except Co in Au (0.7 eV). At the twist boundaries of Ti and hcp Co, the k-mesh lacks some of the cell's symmetry along its long axis, which the DFT code may warn of. The effect wasn't measured.", "values": [{"property": "volume that one dissolved atom adds", "value": 5.911, "unit": "Å³"}, {"property": "free energy of segregation to the boundaries", "value": -1.505, "unit": "eV"}, {"property": "segregation energy at the deepest site that was calculated", "value": -1.684, "unit": "eV"}], "free_energy_of_segregation_eV_by_kelvin": {"400": -1.523, "500": -1.488, "600": -1.458, "700": -1.434, "800": -1.416, "900": -1.401}, "report": "Ir is fcc here, with a = 3.844 Å and a bulk modulus of 377 GPa.\nIn the grain, Te (in place of one Ir, 12 neighbours at 2.76 Å and the next at 3.84) changes the volume by +5.91 Å³, or +42% of one Ir atom's. The learned potential PET-OMat relaxed that cell, and r²SCAN relaxed it further.\nThe energy to move one Te from the grain to each site, without vibrations, so that a negative one attracts it. The learned potential PET-OMat picked and first relaxed these sites, and r²SCAN in the DFT code relaxed them further wherever its forces asked for that. A site's number names a place in that clean boundary, and is the same for every solute in this metal. Its count can take in other sites that are nearly alike.\n  Σ5(210) tilt, clean 1.67 J/m² at 0 K:\n    -1.68 eV, counted as 12.1 sites/nm² (in place of one Ir, 0.2 Å from site 1, 10 neighbours at 2.46–3.16 Å and the next at 3.68)\n    -1.63 eV, counted as 6.1 sites/nm² (in place of one Ir, 0.2 Å from site 3, 12 neighbours at 2.71–3.06 Å and the next at 3.85)\n    -1.33 eV, counted as 6.1 sites/nm² (in place of one Ir, 0.5 Å from site 4, 12 neighbours at 2.61–3.28 Å and the next at 3.60)\n  Σ9(221) tilt, clean 1.33 J/m² at 0 K:\n    -1.37 eV, counted as 9.0 sites/nm² (in place of one Ir, 0.2 Å from site 2, with like sites only 2.72 Å apart, 11 neighbours at 2.55–3.21 Å and the next at 3.69)\n    -1.01 eV, counted as 9.0 sites/nm² (in place of one Ir, 0.1 Å from site 1, with like sites only 2.72 Å apart, 10 neighbours at 2.56–2.79 Å and the next at 3.69)\n    -0.75 eV, counted as 9.0 sites/nm² (in place of one Ir, 0.2 Å from site 4, with like sites only 2.72 Å apart, 11 neighbours at 2.68–2.94 Å and the next at 3.67)\n  Σ5(100) twist, clean 1.35 J/m² at 0 K:\n    -1.32 eV, counted as 21.7 sites/nm² (in place of one Ir, 0.1 Å from site 1, with like sites only 2.50 Å apart, 10 neighbours at 2.51–2.87 Å and the next at 3.45)\n    -1.30 eV, counted as 5.4 sites/nm² (in place of one Ir, 0.1 Å from site 2, 12 neighbours at 2.76–3.04 Å and the next at 3.77)\nTo the three boundaries together, at 450 K and a quarter of a monolayer, the free energy of segregation is -1.50 eV. It would be -1.60 without the vibrations and thermal expansion, which are the learned potential's, on the structures that it relaxed.", "cells": [{"cell": "clean grain", "k_mesh": [6, 6, 6], "energy_eV": -1290461.7079003535, "stress_GPa": [[-0.1337, -0.0, -0.0], [-0.0, -0.1337, 0.0], [-0.0, 0.0, -0.1337]], "total_site_moment_bohr_magnetons": 0.0, "start_made_by": "the ideal lattice", "start_angstrom": {"symbols": ["Ir", "Ir", "Ir", "Ir", "Ir", "Ir", "Ir", "Ir", "Ir", "Ir", "Ir", "Ir", "Ir", "Ir", "Ir", "Ir", "Ir", "Ir", "Ir", "Ir", "Ir", "Ir", "Ir", "Ir", "Ir", "Ir", "Ir", "Ir", "Ir", "Ir", "Ir", "Ir", "Ir", "Ir", "Ir", "Ir", "Ir", "Ir", "Ir", "Ir", "Ir", "Ir", "Ir", "Ir", "Ir", "Ir", "Ir", "Ir", "Ir", "Ir", "Ir", "Ir", "Ir", "Ir", "Ir", "Ir", "Ir", "Ir", "Ir", "Ir", "Ir", "Ir", "Ir", "Ir", "Ir", "Ir", "Ir", "Ir", "Ir", "Ir", "Ir", "Ir", "Ir", "Ir", "Ir", "Ir", "Ir", "Ir", "Ir", "Ir", "Ir", "Ir", "Ir", "Ir", "Ir", "Ir", "Ir", "Ir", "Ir", "Ir", "Ir", "Ir", "Ir", "Ir", "Ir", "Ir", "Ir", "Ir", "Ir", "Ir", "Ir", "Ir", "Ir", "Ir", "Ir", "Ir", "Ir", "Ir"], "cell": [[11.5329, 0.0, 0.0], [0.0, 11.5329, 0.0], [0.0, 0.0, 11.5329]], "positions": [[0.0, 0.0, 0.0], [0.0, 1.92215, 1.92215], [1.92215, 0.0, 1.92215], [1.92215, 1.92215, 0.0], [0.0, 0.0, 3.8443], [0.0, 1.92215, 5.76645], [1.92215, 0.0, 5.76645], [1.92215, 1.92215, 3.8443], [0.0, 0.0, 7.6886], [0.0, 1.92215, 9.61075], [1.92215, 0.0, 9.61075], [1.92215, 1.92215, 7.6886], [0.0, 3.8443, 0.0], [0.0, 5.76645, 1.92215], [1.92215, 3.8443, 1.92215], [1.92215, 5.76645, 0.0], [0.0, 3.8443, 3.8443], [0.0, 5.76645, 5.76645], [1.92215, 3.8443, 5.76645], [1.92215, 5.76645, 3.8443], [0.0, 3.8443, 7.6886], [0.0, 5.76645, 9.61075], [1.92215, 3.8443, 9.61075], [1.92215, 5.76645, 7.6886], [0.0, 7.6886, 0.0], [0.0, 9.61075, 1.92215], [1.92215, 7.6886, 1.92215], [1.92215, 9.61075, 0.0], [0.0, 7.6886, 3.8443], [0.0, 9.61075, 5.76645], [1.92215, 7.6886, 5.76645], [1.92215, 9.61075, 3.8443], [0.0, 7.6886, 7.6886], [0.0, 9.61075, 9.61075], [1.92215, 7.6886, 9.61075], [1.92215, 9.61075, 7.6886], [3.8443, 0.0, 0.0], [3.8443, 1.92215, 1.92215], [5.76645, 0.0, 1.92215], [5.76645, 1.92215, 0.0], [3.8443, 0.0, 3.8443], [3.8443, 1.92215, 5.76645], [5.76645, 0.0, 5.76645], [5.76645, 1.92215, 3.8443], [3.8443, 0.0, 7.6886], [3.8443, 1.92215, 9.61075], [5.76645, 0.0, 9.61075], [5.76645, 1.92215, 7.6886], [3.8443, 3.8443, 0.0], [3.8443, 5.76645, 1.92215], [5.76645, 3.8443, 1.92215], [5.76645, 5.76645, 0.0], [3.8443, 3.8443, 3.8443], [3.8443, 5.76645, 5.76645], [5.76645, 3.8443, 5.76645], [5.76645, 5.76645, 3.8443], [3.8443, 3.8443, 7.6886], [3.8443, 5.76645, 9.61075], [5.76645, 3.8443, 9.61075], [5.76645, 5.76645, 7.6886], [3.8443, 7.6886, 0.0], [3.8443, 9.61075, 1.92215], [5.76645, 7.6886, 1.92215], [5.76645, 9.61075, 0.0], [3.8443, 7.6886, 3.8443], [3.8443, 9.61075, 5.76645], [5.76645, 7.6886, 5.76645], [5.76645, 9.61075, 3.8443], [3.8443, 7.6886, 7.6886], [3.8443, 9.61075, 9.61075], [5.76645, 7.6886, 9.61075], [5.76645, 9.61075, 7.6886], [7.6886, 0.0, 0.0], [7.6886, 1.92215, 1.92215], [9.61075, 0.0, 1.92215], [9.61075, 1.92215, 0.0], [7.6886, 0.0, 3.8443], [7.6886, 1.92215, 5.76645], [9.61075, 0.0, 5.76645], [9.61075, 1.92215, 3.8443], [7.6886, 0.0, 7.6886], [7.6886, 1.92215, 9.61075], [9.61075, 0.0, 9.61075], [9.61075, 1.92215, 7.6886], [7.6886, 3.8443, 0.0], [7.6886, 5.76645, 1.92215], [9.61075, 3.8443, 1.92215], [9.61075, 5.76645, 0.0], [7.6886, 3.8443, 3.8443], [7.6886, 5.76645, 5.76645], [9.61075, 3.8443, 5.76645], [9.61075, 5.76645, 3.8443], [7.6886, 3.8443, 7.6886], [7.6886, 5.76645, 9.61075], [9.61075, 3.8443, 9.61075], [9.61075, 5.76645, 7.6886], [7.6886, 7.6886, 0.0], [7.6886, 9.61075, 1.92215], [9.61075, 7.6886, 1.92215], [9.61075, 9.61075, 0.0], [7.6886, 7.6886, 3.8443], [7.6886, 9.61075, 5.76645], [9.61075, 7.6886, 5.76645], [9.61075, 9.61075, 3.8443], [7.6886, 7.6886, 7.6886], [7.6886, 9.61075, 9.61075], [9.61075, 7.6886, 9.61075], [9.61075, 9.61075, 7.6886]]}, "relaxed_by_dft_angstrom": {"symbols": ["Ir", "Ir", "Ir", "Ir", "Ir", "Ir", "Ir", "Ir", "Ir", "Ir", "Ir", "Ir", "Ir", "Ir", "Ir", "Ir", "Ir", "Ir", "Ir", "Ir", "Ir", "Ir", "Ir", "Ir", "Ir", "Ir", "Ir", "Ir", "Ir", "Ir", "Ir", "Ir", "Ir", "Ir", "Ir", "Ir", "Ir", "Ir", "Ir", "Ir", "Ir", "Ir", "Ir", "Ir", "Ir", "Ir", "Ir", "Ir", "Ir", "Ir", "Ir", "Ir", "Ir", "Ir", "Ir", "Ir", "Ir", "Ir", "Ir", "Ir", "Ir", "Ir", "Ir", "Ir", "Ir", "Ir", "Ir", "Ir", "Ir", "Ir", "Ir", "Ir", "Ir", "Ir", "Ir", "Ir", "Ir", "Ir", "Ir", "Ir", "Ir", "Ir", "Ir", "Ir", "Ir", "Ir", "Ir", "Ir", "Ir", "Ir", "Ir", "Ir", "Ir", "Ir", "Ir", "Ir", "Ir", "Ir", "Ir", "Ir", "Ir", "Ir", "Ir", "Ir", "Ir", "Ir", "Ir", "Ir"], "cell": [[11.5329, 0.0, 0.0], [0.0, 11.5329, 0.0], [0.0, 0.0, 11.5329]], "positions": [[-0.0, -0.0, -0.0], [-0.0, 1.92215, 1.92215], [1.92215, -0.0, 1.92215], [1.92215, 1.92215, -0.0], [-0.0, -0.0, 3.8443], [-0.0, 1.92215, 5.76645], [1.92215, -0.0, 5.76645], [1.92215, 1.92215, 3.8443], [-0.0, -0.0, 7.6886], [-0.0, 1.92215, 9.61075], [1.92215, -0.0, 9.61075], [1.92215, 1.92215, 7.6886], [-0.0, 3.8443, -0.0], [-0.0, 5.76645, 1.92215], [1.92215, 3.8443, 1.92215], [1.92215, 5.76645, -0.0], [-0.0, 3.8443, 3.8443], [-0.0, 5.76645, 5.76645], [1.92215, 3.8443, 5.76645], [1.92215, 5.76645, 3.8443], [-0.0, 3.8443, 7.6886], [-0.0, 5.76645, 9.61075], [1.92215, 3.8443, 9.61075], [1.92215, 5.76645, 7.6886], [-0.0, 7.6886, -0.0], [-0.0, 9.61075, 1.92215], [1.92215, 7.6886, 1.92215], [1.92215, 9.61075, -0.0], [-0.0, 7.6886, 3.8443], [-0.0, 9.61075, 5.76645], [1.92215, 7.6886, 5.76645], [1.92215, 9.61075, 3.8443], [-0.0, 7.6886, 7.6886], [-0.0, 9.61075, 9.61075], [1.92215, 7.6886, 9.61075], [1.92215, 9.61075, 7.6886], [3.8443, -0.0, -0.0], [3.8443, 1.92215, 1.92215], [5.76645, -0.0, 1.92215], [5.76645, 1.92215, -0.0], [3.8443, -0.0, 3.8443], [3.8443, 1.92215, 5.76645], [5.76645, -0.0, 5.76645], [5.76645, 1.92215, 3.8443], [3.8443, -0.0, 7.6886], [3.8443, 1.92215, 9.61075], [5.76645, -0.0, 9.61075], [5.76645, 1.92215, 7.6886], [3.8443, 3.8443, -0.0], [3.8443, 5.76645, 1.92215], [5.76645, 3.8443, 1.92215], [5.76645, 5.76645, -0.0], [3.8443, 3.8443, 3.8443], [3.8443, 5.76645, 5.76645], [5.76645, 3.8443, 5.76645], [5.76645, 5.76645, 3.8443], [3.8443, 3.8443, 7.6886], [3.8443, 5.76645, 9.61075], [5.76645, 3.8443, 9.61075], [5.76645, 5.76645, 7.6886], [3.8443, 7.6886, -0.0], [3.8443, 9.61075, 1.92215], [5.76645, 7.6886, 1.92215], [5.76645, 9.61075, -0.0], [3.8443, 7.6886, 3.8443], [3.8443, 9.61075, 5.76645], [5.76645, 7.6886, 5.76645], [5.76645, 9.61075, 3.8443], [3.8443, 7.6886, 7.6886], [3.8443, 9.61075, 9.61075], [5.76645, 7.6886, 9.61075], [5.76645, 9.61075, 7.6886], [7.6886, -0.0, -0.0], [7.6886, 1.92215, 1.92215], [9.61075, -0.0, 1.92215], [9.61075, 1.92215, -0.0], [7.6886, -0.0, 3.8443], [7.6886, 1.92215, 5.76645], [9.61075, -0.0, 5.76645], [9.61075, 1.92215, 3.8443], [7.6886, -0.0, 7.6886], [7.6886, 1.92215, 9.61075], [9.61075, -0.0, 9.61075], [9.61075, 1.92215, 7.6886], [7.6886, 3.8443, -0.0], [7.6886, 5.76645, 1.92215], [9.61075, 3.8443, 1.92215], [9.61075, 5.76645, -0.0], [7.6886, 3.8443, 3.8443], [7.6886, 5.76645, 5.76645], [9.61075, 3.8443, 5.76645], [9.61075, 5.76645, 3.8443], [7.6886, 3.8443, 7.6886], [7.6886, 5.76645, 9.61075], [9.61075, 3.8443, 9.61075], [9.61075, 5.76645, 7.6886], [7.6886, 7.6886, -0.0], [7.6886, 9.61075, 1.92215], [9.61075, 7.6886, 1.92215], [9.61075, 9.61075, -0.0], [7.6886, 7.6886, 3.8443], [7.6886, 9.61075, 5.76645], [9.61075, 7.6886, 5.76645], [9.61075, 9.61075, 3.8443], [7.6886, 7.6886, 7.6886], [7.6886, 9.61075, 9.61075], [9.61075, 7.6886, 9.61075], [9.61075, 9.61075, 7.6886]]}}, {"cell": "grain with one Te", "site": "in place of one Ir, 12 neighbours at 2.76 Å and the next at 3.84", "energy_from_the_grain_eV": 0.0, "k_mesh": [6, 6, 6], "energy_eV": -1285505.2316779466, "stress_GPa": [[-1.5881, -0.0, -0.0], [-0.0, -1.5881, -0.0], [-0.0, -0.0, -1.5881]], "total_site_moment_bohr_magnetons": 0.0, "start_made_by": "relaxation in the learned potential PET-OMat", "start_angstrom": {"symbols": ["Te", "Ir", "Ir", "Ir", "Ir", "Ir", "Ir", "Ir", "Ir", "Ir", "Ir", "Ir", "Ir", "Ir", "Ir", "Ir", "Ir", "Ir", "Ir", "Ir", "Ir", "Ir", "Ir", "Ir", "Ir", "Ir", "Ir", "Ir", "Ir", "Ir", "Ir", "Ir", "Ir", "Ir", "Ir", "Ir", "Ir", "Ir", "Ir", "Ir", "Ir", "Ir", "Ir", "Ir", "Ir", "Ir", "Ir", "Ir", "Ir", "Ir", "Ir", "Ir", "Ir", "Ir", "Ir", "Ir", "Ir", "Ir", "Ir", "Ir", "Ir", "Ir", "Ir", "Ir", "Ir", "Ir", "Ir", "Ir", "Ir", "Ir", "Ir", "Ir", "Ir", "Ir", "Ir", "Ir", "Ir", "Ir", "Ir", "Ir", "Ir", "Ir", "Ir", "Ir", "Ir", "Ir", "Ir", "Ir", "Ir", "Ir", "Ir", "Ir", "Ir", "Ir", "Ir", "Ir", "Ir", "Ir", "Ir", "Ir", "Ir", "Ir", "Ir", "Ir", "Ir", "Ir", "Ir", "Ir"], "cell": [[11.5329, 0.0, 0.0], [0.0, 11.5329, 0.0], [0.0, 0.0, 11.5329]], "positions": [[0.001142, 0.002503, 0.005775], [0.001142, 1.964283, 1.967555], [1.962921, 0.002503, 1.967555], [1.962921, 1.964283, 0.005775], [0.001142, 0.002503, 3.84754], [0.001142, 1.926424, 5.772225], [1.925062, 0.002503, 5.772225], [1.926358, 1.92772, 3.856671], [0.001142, 0.002503, 7.696911], [0.001142, 1.964283, 9.576896], [1.962921, 0.002503, 9.576896], [1.926358, 1.92772, 7.687779], [0.001142, 3.844268, 0.005775], [0.001142, 5.768953, 1.929696], [1.926358, 3.853399, 1.930992], [1.925062, 5.768953, 0.005775], [0.001142, 3.862024, 3.865296], [0.001142, 5.768953, 5.772225], [1.928037, 3.847349, 5.772225], [1.928037, 5.768953, 3.850621], [0.001142, 3.862024, 7.679155], [0.001142, 5.768953, 9.614755], [1.926358, 3.853399, 9.613459], [1.928037, 5.768953, 7.693829], [0.001142, 7.693639, 0.005775], [0.001142, 9.573624, 1.967555], [1.926358, 7.684507, 1.930992], [1.962921, 9.573624, 0.005775], [0.001142, 7.675883, 3.865296], [0.001142, 9.611483, 5.772225], [1.928037, 7.690557, 5.772225], [1.926358, 9.610187, 3.856671], [0.001142, 7.675883, 7.679155], [0.001142, 9.573624, 9.576896], [1.926358, 7.684507, 9.613459], [1.926358, 9.610187, 7.687779], [3.842906, 0.002503, 0.005775], [3.852038, 1.92772, 1.930992], [5.767592, 0.002503, 1.929696], [5.767592, 1.926424, 0.005775], [3.860662, 0.002503, 3.865296], [3.845988, 1.929398, 5.772225], [5.767592, 0.002503, 5.772225], [5.767592, 1.929398, 3.850621], [3.860662, 0.002503, 7.679155], [3.852038, 1.92772, 9.613459], [5.767592, 0.002503, 9.614755], [5.767592, 1.929398, 7.693829], [3.860662, 3.862024, 0.005775], [3.845988, 5.768953, 1.93267], [5.767592, 3.847349, 1.93267], [5.767592, 5.768953, 0.005775], [3.846069, 3.84743, 3.850702], [3.84701, 5.768953, 5.772225], [5.767592, 3.848371, 5.772225], [5.767592, 5.768953, 3.851643], [3.846069, 3.84743, 7.693748], [3.845988, 5.768953, 9.61178], [5.767592, 3.847349, 9.61178], [5.767592, 5.768953, 7.692807], [3.860662, 7.675883, 0.005775], [3.852038, 9.610187, 1.930992], [5.767592, 7.690557, 1.93267], [5.767592, 9.611483, 0.005775], [3.846069, 7.690476, 3.850702], [3.845988, 9.608508, 5.772225], [5.767592, 7.689535, 5.772225], [5.767592, 9.608508, 3.850621], [3.846069, 7.690476, 7.693748], [3.852038, 9.610187, 9.613459], [5.767592, 7.690557, 9.61178], [5.767592, 9.608508, 7.693829], [7.692277, 0.002503, 0.005775], [7.683145, 1.92772, 1.930992], [9.572262, 0.002503, 1.967555], [9.572262, 1.964283, 0.005775], [7.674521, 0.002503, 3.865296], [7.689195, 1.929398, 5.772225], [9.610121, 0.002503, 5.772225], [9.608825, 1.92772, 3.856671], [7.674521, 0.002503, 7.679155], [7.683145, 1.92772, 9.613459], [9.572262, 0.002503, 9.576896], [9.608825, 1.92772, 7.687779], [7.674521, 3.862024, 0.005775], [7.689195, 5.768953, 1.93267], [9.608825, 3.853399, 1.930992], [9.610121, 5.768953, 0.005775], [7.689115, 3.84743, 3.850702], [7.688173, 5.768953, 5.772225], [9.607147, 3.847349, 5.772225], [9.607147, 5.768953, 3.850621], [7.689115, 3.84743, 7.693748], [7.689195, 5.768953, 9.61178], [9.608825, 3.853399, 9.613459], [9.607147, 5.768953, 7.693829], [7.674521, 7.675883, 0.005775], [7.683145, 9.610187, 1.930992], [9.608825, 7.684507, 1.930992], [9.572262, 9.573624, 0.005775], [7.689115, 7.690476, 3.850702], [7.689195, 9.608508, 5.772225], [9.607147, 7.690557, 5.772225], [9.608825, 9.610187, 3.856671], [7.689115, 7.690476, 7.693748], [7.683145, 9.610187, 9.613459], [9.608825, 7.684507, 9.613459], [9.608825, 9.610187, 7.687779]]}, "relaxed_by_dft_angstrom": {"symbols": ["Te", "Ir", "Ir", "Ir", "Ir", "Ir", "Ir", "Ir", "Ir", "Ir", "Ir", "Ir", "Ir", "Ir", "Ir", "Ir", "Ir", "Ir", "Ir", "Ir", "Ir", "Ir", "Ir", "Ir", "Ir", "Ir", "Ir", "Ir", "Ir", "Ir", "Ir", "Ir", "Ir", "Ir", "Ir", "Ir", "Ir", "Ir", "Ir", "Ir", "Ir", "Ir", "Ir", "Ir", "Ir", "Ir", "Ir", "Ir", "Ir", "Ir", "Ir", "Ir", "Ir", "Ir", "Ir", "Ir", "Ir", "Ir", "Ir", "Ir", "Ir", "Ir", "Ir", "Ir", "Ir", "Ir", "Ir", "Ir", "Ir", "Ir", "Ir", "Ir", "Ir", "Ir", "Ir", "Ir", "Ir", "Ir", "Ir", "Ir", "Ir", "Ir", "Ir", "Ir", "Ir", "Ir", "Ir", "Ir", "Ir", "Ir", "Ir", "Ir", "Ir", "Ir", "Ir", "Ir", "Ir", "Ir", "Ir", "Ir", "Ir", "Ir", "Ir", "Ir", "Ir", "Ir", "Ir", "Ir"], "cell": [[11.5329, 0.0, 0.0], [0.0, 11.5329, 0.0], [0.0, 0.0, 11.5329]], "positions": [[0.001142, 0.002503, 0.005775], [0.001142, 1.957302, 1.960574], [1.955941, 0.002503, 1.960574], [1.955941, 1.957302, 0.005775], [0.001142, 0.002503, 3.846685], [0.001142, 1.923916, 5.772225], [1.922554, 0.002503, 5.772225], [1.92765, 1.929011, 3.855888], [0.001142, 0.002503, 7.697765], [0.001142, 1.957302, 9.583876], [1.955941, 0.002503, 9.583876], [1.92765, 1.929011, 7.688563], [0.001142, 3.843413, 0.005775], [0.001142, 5.768953, 1.927188], [1.92765, 3.852616, 1.932283], [1.922554, 5.768953, 0.005775], [0.001142, 3.864195, 3.867467], [0.001142, 5.768953, 5.772225], [1.92803, 3.846002, 5.772225], [1.92803, 5.768953, 3.849274], [0.001142, 3.864195, 7.676983], [0.001142, 5.768953, 9.617263], [1.92765, 3.852616, 9.612167], [1.92803, 5.768953, 7.695176], [0.001142, 7.694493, 0.005775], [0.001142, 9.580604, 1.960574], [1.92765, 7.685291, 1.932283], [1.955941, 9.580604, 0.005775], [0.001142, 7.673711, 3.867467], [0.001142, 9.613991, 5.772225], [1.92803, 7.691904, 5.772225], [1.92765, 9.608895, 3.855888], [0.001142, 7.673711, 7.676983], [0.001142, 9.580604, 9.583876], [1.92765, 7.685291, 9.612167], [1.92765, 9.608895, 7.688563], [3.842052, 0.002503, 0.005775], [3.851254, 1.929011, 1.932283], [5.767592, 0.002503, 1.927188], [5.767592, 1.923916, 0.005775], [3.862833, 0.002503, 3.867467], [3.84464, 1.929392, 5.772225], [5.767592, 0.002503, 5.772225], [5.767592, 1.929392, 3.849274], [3.862833, 0.002503, 7.676983], [3.851254, 1.929011, 9.612167], [5.767592, 0.002503, 9.617263], [5.767592, 1.929392, 7.695176], [3.862833, 3.864195, 0.005775], [3.84464, 5.768953, 1.932664], [5.767592, 3.846002, 1.932664], [5.767592, 5.768953, 0.005775], [3.846843, 3.848205, 3.851477], [3.847415, 5.768953, 5.772225], [5.767592, 3.848777, 5.772225], [5.767592, 5.768953, 3.852049], [3.846843, 3.848205, 7.692974], [3.84464, 5.768953, 9.611787], [5.767592, 3.846002, 9.611787], [5.767592, 5.768953, 7.692402], [3.862833, 7.673711, 0.005775], [3.851254, 9.608895, 1.932283], [5.767592, 7.691904, 1.932664], [5.767592, 9.613991, 0.005775], [3.846843, 7.689702, 3.851477], [3.84464, 9.608515, 5.772225], [5.767592, 7.68913, 5.772225], [5.767592, 9.608515, 3.849274], [3.846843, 7.689702, 7.692974], [3.851254, 9.608895, 9.612167], [5.767592, 7.691904, 9.611787], [5.767592, 9.608515, 7.695176], [7.693132, 0.002503, 0.005775], [7.683929, 1.929011, 1.932283], [9.579242, 0.002503, 1.960574], [9.579242, 1.957302, 0.005775], [7.67235, 0.002503, 3.867467], [7.690543, 1.929392, 5.772225], [9.612629, 0.002503, 5.772225], [9.607534, 1.929011, 3.855888], [7.67235, 0.002503, 7.676983], [7.683929, 1.929011, 9.612167], [9.579242, 0.002503, 9.583876], [9.607534, 1.929011, 7.688563], [7.67235, 3.864195, 0.005775], [7.690543, 5.768953, 1.932664], [9.607534, 3.852616, 1.932283], [9.612629, 5.768953, 0.005775], [7.68834, 3.848205, 3.851477], [7.687768, 5.768953, 5.772225], [9.607153, 3.846002, 5.772225], [9.607153, 5.768953, 3.849274], [7.68834, 3.848205, 7.692974], [7.690543, 5.768953, 9.611787], [9.607534, 3.852616, 9.612167], [9.607153, 5.768953, 7.695176], [7.67235, 7.673711, 0.005775], [7.683929, 9.608895, 1.932283], [9.607534, 7.685291, 1.932283], [9.579242, 9.580604, 0.005775], [7.68834, 7.689702, 3.851477], [7.690543, 9.608515, 5.772225], [9.607153, 7.691904, 5.772225], [9.607534, 9.608895, 3.855888], [7.68834, 7.689702, 7.692974], [7.683929, 9.608895, 9.612167], [9.607534, 7.685291, 9.612167], [9.607534, 9.608895, 7.688563]]}}, {"cell": "clean Σ5(210) tilt boundary", "k_mesh": [4, 4, 2], "energy_eV": -1051473.5005912539, "stress_GPa": [[4.3526, 0.0093, -0.1325], [0.0093, 4.9771, -0.5506], [-0.1325, -0.5506, -0.8542]], "total_site_moment_bohr_magnetons": 0.0, "start_made_by": "relaxation in the learned potential PET-OMat", "start_angstrom": {"symbols": ["Ir", "Ir", "Ir", "Ir", "Ir", "Ir", "Ir", "Ir", "Ir", "Ir", "Ir", "Ir", "Ir", "Ir", "Ir", "Ir", "Ir", "Ir", "Ir", "Ir", "Ir", "Ir", "Ir", "Ir", "Ir", "Ir", "Ir", "Ir", "Ir", "Ir", "Ir", "Ir", "Ir", "Ir", "Ir", "Ir", "Ir", "Ir", "Ir", "Ir", "Ir", "Ir", "Ir", "Ir", "Ir", "Ir", "Ir", "Ir", "Ir", "Ir", "Ir", "Ir", "Ir", "Ir", "Ir", "Ir", "Ir", "Ir", "Ir", "Ir", "Ir", "Ir", "Ir", "Ir", "Ir", "Ir", "Ir", "Ir", "Ir", "Ir", "Ir", "Ir", "Ir", "Ir", "Ir", "Ir", "Ir", "Ir", "Ir", "Ir", "Ir", "Ir", "Ir", "Ir", "Ir", "Ir", "Ir", "Ir"], "cell": [[7.6886, 0.0, 0.0], [0.0, 8.596116, 0.0], [1.890114, -0.787977, 19.69206]], "positions": [[5.745089, 3.503248, 15.555771], [5.747424, 0.955729, 16.19717], [3.823644, 2.66085, 17.117439], [3.823365, 0.11737, 18.029207], [5.74536, 1.806899, 18.804414], [9.588914, -0.77176, 19.70333], [1.931605, 1.735617, 0.910186], [3.853599, 3.425146, 1.685393], [3.85332, 0.881667, 2.597161], [1.929541, 2.586787, 3.51743], [1.931875, 0.039269, 4.158829], [3.830864, 1.742707, 14.346239], [5.760221, 3.463011, 13.145209], [1.914911, 0.926556, 12.472252], [3.837182, 2.613787, 11.614304], [3.838353, 0.076797, 10.681749], [1.916332, 1.771258, 9.8573], [3.838612, 3.46572, 9.032851], [3.839782, 0.92873, 8.100296], [5.762053, 2.61596, 7.242348], [1.916743, 0.079505, 6.569391], [3.8461, 1.79981, 5.368361], [7.667239, 7.801306, 15.555771], [7.669574, 5.253787, 16.19717], [5.745794, 6.958908, 17.117439], [5.745515, 4.415428, 18.029207], [7.66751, 6.104957, 18.804414], [3.822464, 3.526299, 19.70333], [3.853755, 6.033675, 0.910186], [5.775749, 7.723204, 1.685393], [5.77547, 5.179725, 2.597161], [3.851691, 6.884845, 3.51743], [3.854025, 4.337327, 4.158829], [5.753014, 6.040765, 14.346239], [7.682371, 7.761069, 13.145209], [3.837061, 5.224614, 12.472252], [5.759332, 6.911845, 11.614304], [5.760503, 4.374855, 10.681749], [3.838482, 6.069316, 9.8573], [5.760762, 7.763778, 9.032851], [5.761932, 5.226788, 8.100296], [7.684203, 6.914018, 7.242348], [3.838893, 4.377563, 6.569391], [5.76825, 6.097868, 5.368361], [1.900789, 3.503248, 15.555771], [1.903124, 0.955729, 16.19717], [7.667944, 2.66085, 17.117439], [7.667665, 0.11737, 18.029207], [1.90106, 1.806899, 18.804414], [5.744614, -0.77176, 19.70333], [5.775905, 1.735617, 0.910186], [7.697899, 3.425146, 1.685393], [7.69762, 0.881667, 2.597161], [5.773841, 2.586787, 3.51743], [5.776175, 0.039269, 4.158829], [7.675164, 1.742707, 14.346239], [1.915921, 3.463011, 13.145209], [5.759211, 0.926556, 12.472252], [7.681482, 2.613787, 11.614304], [7.682653, 0.076797, 10.681749], [5.760632, 1.771258, 9.8573], [7.682912, 3.46572, 9.032851], [7.684082, 0.92873, 8.100296], [1.917753, 2.61596, 7.242348], [5.761043, 0.079505, 6.569391], [7.6904, 1.79981, 5.368361], [3.822939, 7.801306, 15.555771], [3.825274, 5.253787, 16.19717], [1.901494, 6.958908, 17.117439], [1.901215, 4.415428, 18.029207], [3.82321, 6.104957, 18.804414], [7.666764, 3.526299, 19.70333], [7.698055, 6.033675, 0.910186], [1.931449, 7.723204, 1.685393], [1.93117, 5.179725, 2.597161], [7.695991, 6.884845, 3.51743], [7.698325, 4.337327, 4.158829], [1.908714, 6.040765, 14.346239], [3.838071, 7.761069, 13.145209], [7.681361, 5.224614, 12.472252], [1.915032, 6.911845, 11.614304], [1.916203, 4.374855, 10.681749], [7.682782, 6.069316, 9.8573], [1.916462, 7.763778, 9.032851], [1.917632, 5.226788, 8.100296], [3.839903, 6.914018, 7.242348], [7.683193, 4.377563, 6.569391], [1.92395, 6.097868, 5.368361]]}, "relaxed_by_dft_angstrom": {"symbols": ["Ir", "Ir", "Ir", "Ir", "Ir", "Ir", "Ir", "Ir", "Ir", "Ir", "Ir", "Ir", "Ir", "Ir", "Ir", "Ir", "Ir", "Ir", "Ir", "Ir", "Ir", "Ir", "Ir", "Ir", "Ir", "Ir", "Ir", "Ir", "Ir", "Ir", "Ir", "Ir", "Ir", "Ir", "Ir", "Ir", "Ir", "Ir", "Ir", "Ir", "Ir", "Ir", "Ir", "Ir", "Ir", "Ir", "Ir", "Ir", "Ir", "Ir", "Ir", "Ir", "Ir", "Ir", "Ir", "Ir", "Ir", "Ir", "Ir", "Ir", "Ir", "Ir", "Ir", "Ir", "Ir", "Ir", "Ir", "Ir", "Ir", "Ir", "Ir", "Ir", "Ir", "Ir", "Ir", "Ir", "Ir", "Ir", "Ir", "Ir", "Ir", "Ir", "Ir", "Ir", "Ir", "Ir", "Ir", "Ir"], "cell": [[7.6886, 0.0, 0.0], [0.0, 8.596116, 0.0], [1.890114, -0.787977, 19.69206]], "positions": [[5.74507, 3.507151, 15.552543], [5.747005, 0.956034, 16.211395], [3.823816, 2.675228, 17.130633], [3.823173, 0.119091, 18.03017], [5.745044, 1.812595, 18.803664], [9.588914, -0.771759, 19.70333], [1.93192, 1.729922, 0.910936], [3.853791, 3.423425, 1.68443], [3.853148, 0.867288, 2.583967], [1.929959, 2.586482, 3.503205], [1.931894, 0.035366, 4.162057], [3.831095, 1.735178, 14.336162], [5.760134, 3.450643, 13.148311], [1.9144, 0.919624, 12.457436], [3.837119, 2.622709, 11.604818], [3.838188, 0.066675, 10.683471], [1.916332, 1.771258, 9.8573], [3.838776, 3.475842, 9.031129], [3.839846, 0.919807, 8.109782], [5.762564, 2.622892, 7.257164], [1.91683, 0.091873, 6.566289], [3.84587, 1.807338, 5.378438], [7.66722, 7.805209, 15.552543], [7.669155, 5.254092, 16.211395], [5.745966, 6.973286, 17.130633], [5.745323, 4.417149, 18.03017], [7.667194, 6.110653, 18.803664], [3.822464, 3.526299, 19.70333], [3.85407, 6.02798, 0.910936], [5.775941, 7.721483, 1.68443], [5.775298, 5.165346, 2.583967], [3.852109, 6.88454, 3.503205], [3.854044, 4.333424, 4.162057], [5.753245, 6.033236, 14.336162], [7.682284, 7.748701, 13.148311], [3.83655, 5.217682, 12.457436], [5.759269, 6.920767, 11.604818], [5.760338, 4.364733, 10.683471], [3.838482, 6.069316, 9.8573], [5.760926, 7.7739, 9.031129], [5.761996, 5.217865, 8.109782], [7.684714, 6.92095, 7.257164], [3.83898, 4.389931, 6.566289], [5.76802, 6.105396, 5.378438], [1.90077, 3.507151, 15.552543], [1.902705, 0.956034, 16.211395], [7.668116, 2.675228, 17.130633], [7.667473, 0.119091, 18.03017], [1.900744, 1.812595, 18.803664], [5.744614, -0.771759, 19.70333], [5.77622, 1.729922, 0.910936], [7.698091, 3.423425, 1.68443], [7.697448, 0.867288, 2.583967], [5.774259, 2.586482, 3.503205], [5.776194, 0.035366, 4.162057], [7.675395, 1.735178, 14.336162], [1.915834, 3.450643, 13.148311], [5.7587, 0.919624, 12.457436], [7.681419, 2.622709, 11.604818], [7.682488, 0.066675, 10.683471], [5.760632, 1.771258, 9.8573], [7.683076, 3.475842, 9.031129], [7.684146, 0.919807, 8.109782], [1.918264, 2.622892, 7.257164], [5.76113, 0.091873, 6.566289], [7.69017, 1.807338, 5.378438], [3.82292, 7.805209, 15.552543], [3.824855, 5.254092, 16.211395], [1.901666, 6.973286, 17.130633], [1.901023, 4.417149, 18.03017], [3.822894, 6.110653, 18.803664], [7.666764, 3.526299, 19.70333], [7.69837, 6.02798, 0.910936], [1.931641, 7.721483, 1.68443], [1.930998, 5.165346, 2.583967], [7.696409, 6.88454, 3.503205], [7.698344, 4.333424, 4.162057], [1.908945, 6.033236, 14.336162], [3.837984, 7.748701, 13.148311], [7.68085, 5.217682, 12.457436], [1.914969, 6.920767, 11.604818], [1.916038, 4.364733, 10.683471], [7.682782, 6.069316, 9.8573], [1.916626, 7.7739, 9.031129], [1.917696, 5.217865, 8.109782], [3.840414, 6.92095, 7.257164], [7.68328, 4.389931, 6.566289], [1.92372, 6.105396, 5.378438]]}}, {"cell": "Σ5(210) tilt boundary with one Te", "site": "in place of one Ir, 0.2 Å from site 1, 10 neighbours at 2.46–3.16 Å and the next at 3.68", "energy_from_the_grain_eV": -1.684, "k_mesh": [4, 4, 2], "energy_eV": -1046518.7200942325, "stress_GPa": [[2.7348, 0.0015, -0.1164], [0.0015, 2.8097, -0.5353], [-0.1164, -0.5353, -2.2606]], "total_site_moment_bohr_magnetons": 0.0, "start_made_by": "relaxation in the learned potential PET-OMat", "start_angstrom": {"symbols": ["Ir", "Ir", "Ir", "Ir", "Ir", "Ir", "Ir", "Ir", "Ir", "Ir", "Ir", "Ir", "Ir", "Ir", "Ir", "Ir", "Ir", "Ir", "Ir", "Ir", "Ir", "Ir", "Te", "Ir", "Ir", "Ir", "Ir", "Ir", "Ir", "Ir", "Ir", "Ir", "Ir", "Ir", "Ir", "Ir", "Ir", "Ir", "Ir", "Ir", "Ir", "Ir", "Ir", "Ir", "Ir", "Ir", "Ir", "Ir", "Ir", "Ir", "Ir", "Ir", "Ir", "Ir", "Ir", "Ir", "Ir", "Ir", "Ir", "Ir", "Ir", "Ir", "Ir", "Ir", "Ir", "Ir", "Ir", "Ir", "Ir", "Ir", "Ir", "Ir", "Ir", "Ir", "Ir", "Ir", "Ir", "Ir", "Ir", "Ir", "Ir", "Ir", "Ir", "Ir", "Ir", "Ir", "Ir", "Ir"], "cell": [[7.6886, 0.0, 0.0], [0.0, 8.596116, 0.0], [1.890114, -0.787977, 19.69206]], "positions": [[5.737756, 3.589873, 15.555429], [5.661847, 1.063106, 16.243557], [3.825533, 2.806371, 17.19877], [3.825004, 0.20065, 18.051584], [5.743913, 1.900269, 18.83848], [9.59114, -0.693197, 19.727028], [1.93357, 1.8098, 0.925304], [3.856063, 3.507812, 1.712031], [3.85235, 0.938567, 2.605609], [1.931731, 2.654376, 3.518545], [1.933266, 0.12194, 4.17365], [3.832068, 1.698269, 14.255331], [5.746553, 3.355256, 13.138938], [1.911823, 0.835826, 12.456171], [3.834879, 2.531553, 11.600723], [3.835967, -0.025964, 10.690785], [1.912254, 1.681562, 9.853523], [3.836463, 3.383552, 9.030877], [3.837858, 0.835863, 8.11749], [5.76139, 2.545363, 7.260835], [1.911049, -0.001891, 6.569792], [3.847328, 1.802567, 5.36087], [7.669828, 8.005297, 15.576892], [7.670534, 5.285986, 16.233182], [5.719812, 7.027995, 17.155486], [5.749778, 4.491534, 18.045665], [7.668586, 6.195884, 18.804911], [3.823643, 3.60618, 19.736265], [3.852338, 6.115854, 0.918056], [5.77776, 7.797838, 1.704377], [5.776941, 5.240622, 2.60136], [3.85484, 6.95156, 3.516906], [3.853027, 4.421922, 4.17184], [5.70743, 5.939509, 14.251033], [7.679938, 7.62606, 13.150164], [3.834507, 5.133516, 12.421246], [5.750305, 6.827896, 11.597511], [5.758629, 4.270457, 10.679443], [3.836417, 5.978588, 9.841405], [5.756187, 7.68605, 9.034217], [5.759755, 5.134039, 8.114395], [7.681979, 6.844366, 7.260159], [3.83536, 4.294277, 6.566808], [5.769851, 6.101691, 5.354329], [1.910841, 3.590495, 15.556042], [1.991818, 1.063156, 16.242301], [7.669572, 2.72669, 17.131039], [7.668812, 0.216879, 18.106951], [1.905195, 1.900005, 18.83783], [5.745521, -0.693005, 19.727104], [5.777947, 1.817824, 0.949332], [7.699089, 3.507519, 1.712264], [7.701522, 0.938293, 2.605426], [5.775902, 2.652706, 3.511901], [5.777534, 0.117731, 4.170658], [7.67665, 1.872978, 14.32371], [1.923471, 3.354814, 13.139707], [5.75706, 0.836039, 12.45618], [7.679055, 2.528739, 11.607819], [7.680113, -0.033987, 10.692345], [5.760063, 1.681838, 9.853325], [7.681003, 3.3843, 9.032355], [7.681549, 0.830638, 8.127741], [1.915223, 2.544818, 7.262319], [5.760251, -6.9e-05, 6.567687], [7.691503, 1.801951, 5.360317], [3.824389, 7.883123, 15.548443], [3.826628, 5.316944, 16.194037], [1.931014, 7.028861, 17.155986], [1.900155, 4.491506, 18.045481], [3.824518, 6.180472, 18.851763], [7.66863, 3.604576, 19.718249], [7.703734, 6.115978, 0.917991], [1.933473, 7.806805, 1.714868], [1.932642, 5.239061, 2.60129], [7.697134, 6.951389, 3.516914], [7.70193, 4.422101, 4.17211], [1.95597, 5.939056, 14.249791], [3.835037, 7.645696, 13.149305], [7.678935, 5.122638, 12.442091], [1.92008, 6.827658, 11.59772], [1.912952, 4.270314, 10.679839], [7.680362, 5.978965, 9.848264], [1.917042, 7.685625, 9.035533], [1.915338, 5.13444, 8.114792], [3.83885, 6.845902, 7.256944], [7.680236, 4.293349, 6.56733], [1.924872, 6.102462, 5.361659]]}, "relaxed_by_dft_angstrom": {"symbols": ["Ir", "Ir", "Ir", "Ir", "Ir", "Ir", "Ir", "Ir", "Ir", "Ir", "Ir", "Ir", "Ir", "Ir", "Ir", "Ir", "Ir", "Ir", "Ir", "Ir", "Ir", "Ir", "Te", "Ir", "Ir", "Ir", "Ir", "Ir", "Ir", "Ir", "Ir", "Ir", "Ir", "Ir", "Ir", "Ir", "Ir", "Ir", "Ir", "Ir", "Ir", "Ir", "Ir", "Ir", "Ir", "Ir", "Ir", "Ir", "Ir", "Ir", "Ir", "Ir", "Ir", "Ir", "Ir", "Ir", "Ir", "Ir", "Ir", "Ir", "Ir", "Ir", "Ir", "Ir", "Ir", "Ir", "Ir", "Ir", "Ir", "Ir", "Ir", "Ir", "Ir", "Ir", "Ir", "Ir", "Ir", "Ir", "Ir", "Ir", "Ir", "Ir", "Ir", "Ir", "Ir", "Ir", "Ir", "Ir"], "cell": [[7.6886, 0.0, 0.0], [0.0, 8.596116, 0.0], [1.890114, -0.787977, 19.69206]], "positions": [[5.738171, 3.590401, 15.556449], [5.672305, 1.058784, 16.240216], [3.823719, 2.793389, 17.176156], [3.823378, 0.200078, 18.046541], [5.740311, 1.905044, 18.843078], [9.591771, -0.683639, 19.727887], [1.932478, 1.822644, 0.926965], [3.855355, 3.518849, 1.716727], [3.852379, 0.947973, 2.608319], [1.930898, 2.659286, 3.516855], [1.931652, 0.134838, 4.172741], [3.833797, 1.693863, 14.255556], [5.747534, 3.354279, 13.138962], [1.9147, 0.834199, 12.454875], [3.836196, 2.529957, 11.603118], [3.837693, -0.030249, 10.691607], [1.914107, 1.673529, 9.851742], [3.837763, 3.373526, 9.031799], [3.838291, 0.82688, 8.121972], [5.762524, 2.539152, 7.256382], [1.914673, -0.015735, 6.570469], [3.847931, 1.799866, 5.347971], [7.6665, 8.001649, 15.584455], [7.668795, 5.28218, 16.243002], [5.725528, 7.024499, 17.151057], [5.744266, 4.496851, 18.049588], [7.667866, 6.201235, 18.818119], [3.823139, 3.608918, 19.734753], [3.849969, 6.125942, 0.921271], [5.776102, 7.809997, 1.711017], [5.775813, 5.249034, 2.600727], [3.854866, 6.957994, 3.514862], [3.851671, 4.436179, 4.173332], [5.705771, 5.938026, 14.242535], [7.680935, 7.63286, 13.152497], [3.835232, 5.129721, 12.433175], [5.751771, 6.817258, 11.611528], [5.75927, 4.265723, 10.68088], [3.837094, 5.971236, 9.845339], [5.757273, 7.674045, 9.039683], [5.76073, 5.126399, 8.121687], [7.683339, 6.837602, 7.255988], [3.838502, 4.2809, 6.567083], [5.772034, 6.10159, 5.340091], [1.908855, 3.591333, 15.556918], [1.977886, 1.059147, 16.238623], [7.668741, 2.742148, 17.14701], [7.66782, 0.228755, 18.102612], [1.906421, 1.904733, 18.843426], [5.742528, -0.683286, 19.72818], [5.77655, 1.827564, 0.944638], [7.697028, 3.518663, 1.716905], [7.698904, 0.948254, 2.608543], [5.773835, 2.66209, 3.515237], [5.776698, 0.134835, 4.173276], [7.67833, 1.837928, 14.281544], [1.925931, 3.353889, 13.139524], [5.757718, 0.834225, 12.455374], [7.680789, 2.525942, 11.613216], [7.681253, -0.035531, 10.691988], [5.760993, 1.673649, 9.851059], [7.681977, 3.371507, 9.036119], [7.683041, 0.823274, 8.126181], [1.91632, 2.539932, 7.256832], [5.759676, -0.015806, 6.569846], [7.694685, 1.799955, 5.341927], [3.823861, 7.88669, 15.551315], [3.82566, 5.318314, 16.191441], [1.921687, 7.024828, 17.149519], [1.902591, 4.497, 18.049604], [3.822724, 6.184528, 18.855524], [7.666877, 3.609877, 19.720549], [7.703121, 6.125796, 0.921485], [1.932161, 7.818713, 1.715487], [1.931255, 5.248203, 2.606984], [7.693931, 6.958053, 3.514359], [7.700707, 4.436523, 4.173881], [1.960214, 5.939352, 14.241809], [3.836655, 7.655211, 13.150352], [7.680555, 5.123838, 12.440523], [1.920593, 6.817745, 11.611745], [1.914966, 4.265536, 10.680818], [7.682017, 5.973192, 9.846133], [1.918153, 7.673279, 9.039535], [1.916417, 5.126667, 8.1201], [3.840411, 6.838398, 7.254385], [7.679771, 4.279445, 6.567609], [1.926469, 6.104778, 5.344532]]}}, {"cell": "Σ5(210) tilt boundary with one Te", "site": "in place of one Ir, 0.2 Å from site 3, 12 neighbours at 2.71–3.06 Å and the next at 3.85", "energy_from_the_grain_eV": -1.628, "k_mesh": [4, 4, 2], "energy_eV": -1046518.624591678, "stress_GPa": [[2.8531, 0.0075, -0.1114], [0.0075, 2.9926, -0.2992], [-0.1114, -0.2992, -3.4864]], "total_site_moment_bohr_magnetons": 0.0, "start_made_by": "relaxation in the learned potential PET-OMat", "start_angstrom": {"symbols": ["Ir", "Ir", "Ir", "Ir", "Ir", "Ir", "Ir", "Ir", "Ir", "Ir", "Ir", "Ir", "Ir", "Ir", "Ir", "Ir", "Ir", "Ir", "Ir", "Ir", "Ir", "Ir", "Ir", "Ir", "Ir", "Ir", "Ir", "Ir", "Ir", "Ir", "Ir", "Ir", "Ir", "Ir", "Ir", "Ir", "Ir", "Ir", "Ir", "Ir", "Ir", "Ir", "Ir", "Ir", "Ir", "Ir", "Ir", "Ir", "Ir", "Ir", "Ir", "Ir", "Ir", "Ir", "Ir", "Ir", "Ir", "Ir", "Ir", "Ir", "Ir", "Ir", "Ir", "Ir", "Ir", "Ir", "Ir", "Ir", "Ir", "Ir", "Ir", "Ir", "Ir", "Ir", "Ir", "Ir", "Ir", "Ir", "Ir", "Ir", "Ir", "Ir", "Ir", "Ir", "Ir", "Ir", "Ir", "Te"], "cell": [[7.6886, 0.0, 0.0], [0.0, 8.596116, 0.0], [1.890114, -0.787977, 19.69206]], "positions": [[5.746573, 3.515535, 15.554652], [5.751113, 0.961542, 16.208253], [3.826189, 2.679888, 17.125518], [3.825986, 0.125471, 18.027836], [5.750045, 1.818264, 18.788554], [9.592098, -0.761848, 19.694876], [1.935022, 1.738644, 0.900523], [3.856306, 3.435833, 1.659273], [3.869229, 0.890149, 2.570614], [1.932991, 2.651901, 3.483424], [1.93496, 0.126186, 4.137153], [3.830191, 1.736317, 14.344186], [5.756599, 3.436487, 13.161164], [1.911574, 0.903937, 12.474997], [3.835172, 2.605095, 11.632867], [3.834296, 0.055258, 10.703041], [1.912878, 1.758271, 9.879311], [3.83556, 3.465853, 9.069906], [3.846348, 0.921131, 8.134666], [5.758183, 2.600388, 7.304742], [1.913219, 0.141822, 6.594381], [3.833968, 1.816761, 5.381316], [7.670302, 7.811328, 15.554873], [7.671654, 5.26016, 16.209801], [5.746744, 6.980325, 17.12562], [5.749638, 4.427572, 18.017742], [7.669774, 6.117734, 18.790242], [3.82523, 3.520879, 19.663781], [3.853074, 6.038703, 0.885701], [5.779192, 7.745447, 1.653138], [5.778383, 5.182879, 2.551823], [3.879246, 6.905528, 3.444184], [3.904561, 4.321944, 4.152746], [5.751584, 6.036443, 14.346362], [7.682575, 7.737951, 13.15939], [3.834132, 5.205579, 12.491405], [5.756015, 6.903822, 11.637582], [5.757174, 4.355519, 10.709288], [3.832141, 6.054253, 9.897566], [5.757415, 7.775502, 9.077232], [5.758271, 5.213241, 8.154511], [7.658074, 6.923203, 7.335205], [3.878875, 4.353902, 6.583477], [5.766383, 6.08571, 5.381816], [1.904463, 3.517397, 15.554931], [1.903639, 0.962256, 16.208183], [7.670932, 2.681713, 17.124072], [7.670403, 0.127727, 18.019563], [1.901439, 1.818498, 18.788791], [5.746909, -0.76192, 19.695194], [5.779361, 1.743066, 0.884001], [7.701613, 3.436016, 1.659403], [7.687582, 0.890654, 2.57079], [5.778056, 2.580624, 3.470563], [5.778884, 0.042844, 4.166921], [7.674364, 1.735309, 14.340682], [1.911934, 3.430156, 13.162054], [5.755433, 0.905562, 12.486506], [7.67702, 2.604325, 11.633173], [7.679438, 0.055175, 10.702108], [5.757043, 1.759233, 9.896386], [7.679701, 3.465473, 9.070165], [7.670886, 0.92127, 8.133696], [1.914488, 2.661105, 7.293328], [5.757433, 0.072884, 6.573508], [7.700565, 1.815833, 5.380245], [3.825116, 7.815564, 15.556788], [3.827292, 5.261802, 16.210201], [1.906112, 6.980146, 17.126246], [1.902484, 4.428364, 18.019572], [3.826146, 6.120679, 18.80074], [7.669222, 3.538299, 19.69057], [7.705438, 6.038773, 0.885196], [1.93467, 7.731535, 1.690567], [1.934211, 5.136145, 2.522014], [7.675413, 6.907588, 3.443072], [7.654313, 4.324071, 4.154663], [1.908505, 6.036764, 14.346651], [3.830193, 7.73744, 13.160382], [7.677162, 5.205784, 12.491126], [1.912014, 6.910396, 11.621653], [1.912542, 4.342813, 10.732546], [7.681803, 6.054533, 9.896717], [1.91284, 7.760833, 9.04113], [1.913113, 5.16997, 8.18463], [3.860687, 6.924825, 7.336668], [7.634022, 4.35241, 6.58472], [1.927026, 6.221481, 5.370901]]}, "relaxed_by_dft_angstrom": {"symbols": ["Ir", "Ir", "Ir", "Ir", "Ir", "Ir", "Ir", "Ir", "Ir", "Ir", "Ir", "Ir", "Ir", "Ir", "Ir", "Ir", "Ir", "Ir", "Ir", "Ir", "Ir", "Ir", "Ir", "Ir", "Ir", "Ir", "Ir", "Ir", "Ir", "Ir", "Ir", "Ir", "Ir", "Ir", "Ir", "Ir", "Ir", "Ir", "Ir", "Ir", "Ir", "Ir", "Ir", "Ir", "Ir", "Ir", "Ir", "Ir", "Ir", "Ir", "Ir", "Ir", "Ir", "Ir", "Ir", "Ir", "Ir", "Ir", "Ir", "Ir", "Ir", "Ir", "Ir", "Ir", "Ir", "Ir", "Ir", "Ir", "Ir", "Ir", "Ir", "Ir", "Ir", "Ir", "Ir", "Ir", "Ir", "Ir", "Ir", "Ir", "Ir", "Ir", "Ir", "Ir", "Ir", "Ir", "Ir", "Te"], "cell": [[7.6886, 0.0, 0.0], [0.0, 8.596116, 0.0], [1.890114, -0.787977, 19.69206]], "positions": [[5.74398, 3.514463, 15.556187], [5.751108, 0.962533, 16.209893], [3.82377, 2.681562, 17.126941], [3.823853, 0.127822, 18.027252], [5.748058, 1.821472, 18.794648], [9.591942, -0.75785, 19.697515], [1.93308, 1.74517, 0.893563], [3.851, 3.442769, 1.666442], [3.868407, 0.897828, 2.568181], [1.93113, 2.664501, 3.483882], [1.932217, 0.148914, 4.134682], [3.832503, 1.731281, 14.342233], [5.759667, 3.431784, 13.1625], [1.912853, 0.901963, 12.473143], [3.836792, 2.600507, 11.629317], [3.834253, 0.049335, 10.701037], [1.914876, 1.753024, 9.886685], [3.834823, 3.45846, 9.063645], [3.848797, 0.91548, 8.137067], [5.759801, 2.600828, 7.304024], [1.915588, 0.141034, 6.592119], [3.829982, 1.805026, 5.374476], [7.668353, 7.809255, 15.557411], [7.669008, 5.260027, 16.210841], [5.743811, 6.982902, 17.130206], [5.748356, 4.428189, 18.018534], [7.66819, 6.117742, 18.793848], [3.824085, 3.52884, 19.66343], [3.852798, 6.042819, 0.883264], [5.777106, 7.751104, 1.655308], [5.776706, 5.18813, 2.556265], [3.88679, 6.907692, 3.440552], [3.900314, 4.320382, 4.161489], [5.753623, 6.032049, 14.340642], [7.685695, 7.734013, 13.15915], [3.835598, 5.199183, 12.492201], [5.757604, 6.895838, 11.635129], [5.758476, 4.34676, 10.706968], [3.834467, 6.047004, 9.899194], [5.759341, 7.764755, 9.076278], [5.760266, 5.208446, 8.154639], [7.65243, 6.913343, 7.335262], [3.88166, 4.335423, 6.578564], [5.768758, 6.08706, 5.377422], [1.903205, 3.513203, 15.556151], [1.900717, 0.96211, 16.209565], [7.6697, 2.684028, 17.125362], [7.668798, 0.132105, 18.020356], [1.899836, 1.822232, 18.795464], [5.744072, -0.758056, 19.698182], [5.777297, 1.749064, 0.882523], [7.703138, 3.442819, 1.667563], [7.684361, 0.897269, 2.568446], [5.776629, 2.592648, 3.472442], [5.776849, 0.05659, 4.169683], [7.674684, 1.726956, 14.341123], [1.913787, 3.429294, 13.161759], [5.757264, 0.901043, 12.487527], [7.679007, 2.600301, 11.629383], [7.683015, 0.049267, 10.699631], [5.758862, 1.751946, 9.894012], [7.683488, 3.458258, 9.064595], [7.671881, 0.91598, 8.136602], [1.916502, 2.658204, 7.287667], [5.759372, 0.068921, 6.569466], [7.7071, 1.804729, 5.372637], [3.824592, 7.814797, 15.557968], [3.826753, 5.262023, 16.208399], [1.906138, 6.98142, 17.129292], [1.900344, 4.429952, 18.022151], [3.824617, 6.123523, 18.804211], [7.667735, 3.541625, 19.694994], [7.702685, 6.042742, 0.883178], [1.932999, 7.730588, 1.699886], [1.93314, 5.15074, 2.539495], [7.663811, 6.908814, 3.439292], [7.656186, 4.322146, 4.162984], [1.907973, 6.031536, 14.348408], [3.831493, 7.733175, 13.161226], [7.678925, 5.199068, 12.493693], [1.913782, 6.90565, 11.621028], [1.91478, 4.339583, 10.731562], [7.683115, 6.047085, 9.899274], [1.914751, 7.746208, 9.033996], [1.914481, 5.1725, 8.163028], [3.869735, 6.91446, 7.337142], [7.635285, 4.333263, 6.579977], [1.926049, 6.317253, 5.362401]]}}, {"cell": "Σ5(210) tilt boundary with one Te", "site": "in place of one Ir, 0.5 Å from site 4, 12 neighbours at 2.61–3.28 Å and the next at 3.60", "energy_from_the_grain_eV": -1.329, "k_mesh": [4, 4, 2], "energy_eV": -1046518.347602617, "stress_GPa": [[2.7514, 0.018, -0.1316], [0.018, 3.1016, -0.1062], [-0.1316, -0.1062, -2.8813]], "total_site_moment_bohr_magnetons": 0.0, "start_made_by": "relaxation in the learned potential PET-OMat", "start_angstrom": {"symbols": ["Ir", "Ir", "Ir", "Ir", "Ir", "Ir", "Ir", "Ir", "Ir", "Ir", "Ir", "Ir", "Ir", "Ir", "Ir", "Ir", "Ir", "Ir", "Ir", "Ir", "Ir", "Ir", "Ir", "Ir", "Ir", "Ir", "Ir", "Ir", "Ir", "Ir", "Ir", "Ir", "Ir", "Ir", "Ir", "Ir", "Ir", "Ir", "Ir", "Ir", "Ir", "Ir", "Ir", "Ir", "Ir", "Te", "Ir", "Ir", "Ir", "Ir", "Ir", "Ir", "Ir", "Ir", "Ir", "Ir", "Ir", "Ir", "Ir", "Ir", "Ir", "Ir", "Ir", "Ir", "Ir", "Ir", "Ir", "Ir", "Ir", "Ir", "Ir", "Ir", "Ir", "Ir", "Ir", "Ir", "Ir", "Ir", "Ir", "Ir", "Ir", "Ir", "Ir", "Ir", "Ir", "Ir", "Ir", "Ir"], "cell": [[7.6886, 0.0, 0.0], [0.0, 8.596116, 0.0], [1.890114, -0.787977, 19.69206]], "positions": [[5.747969, 3.470567, 15.569366], [5.748216, 0.932507, 16.255472], [3.830748, 2.6733, 17.190151], [3.834105, 0.076442, 18.068945], [5.747568, 1.781552, 18.829776], [9.590784, -0.798532, 19.716579], [1.933505, 1.700306, 0.934374], [3.856404, 3.39123, 1.705232], [3.85563, 0.846261, 2.616568], [1.933455, 2.562697, 3.529289], [1.93197, 0.003214, 4.176046], [3.955182, 1.797958, 14.230229], [5.756267, 3.518948, 13.135976], [1.911933, 0.947343, 12.438212], [3.834107, 2.664985, 11.585494], [3.826541, 0.102395, 10.672895], [1.913589, 1.813041, 9.844302], [3.838972, 3.515191, 9.023466], [3.837362, 0.954606, 8.106517], [5.760042, 2.656009, 7.254227], [1.912502, 0.130052, 6.572403], [3.843129, 1.811431, 5.403681], [7.621189, 7.729903, 15.57451], [7.654119, 5.226743, 16.245039], [5.74909, 6.951905, 17.200244], [5.74796, 4.38877, 18.050104], [7.669205, 6.065693, 18.836575], [3.823385, 3.492712, 19.738098], [3.856709, 5.992262, 0.9426], [5.770845, 7.693831, 1.699573], [5.775798, 5.140606, 2.609004], [3.85449, 6.860363, 3.524618], [3.856972, 4.299805, 4.178415], [5.752724, 6.026074, 14.330586], [7.673614, 7.790291, 13.149545], [3.82841, 5.25753, 12.45727], [5.756739, 6.951876, 11.594538], [5.757093, 4.401466, 10.67582], [3.835628, 6.107673, 9.861304], [5.757958, 7.811376, 9.030574], [5.759688, 5.255059, 8.107804], [7.682255, 6.952174, 7.260007], [3.83439, 4.433054, 6.572336], [5.766078, 6.112034, 5.40555], [1.903527, 3.595092, 15.561522], [1.910722, 0.962196, 15.73528], [7.664742, 2.672307, 17.189088], [7.659565, 0.076232, 18.069783], [1.902737, 1.775668, 18.83773], [5.746531, -0.801322, 19.743965], [5.780095, 1.700533, 0.934464], [7.700482, 3.39427, 1.717981], [7.700127, 0.838756, 2.600774], [5.775856, 2.562775, 3.529429], [5.781989, 0.003799, 4.176155], [7.55081, 1.796684, 14.236742], [1.912641, 3.483627, 13.147837], [5.756112, 0.939876, 12.41206], [7.679129, 2.664841, 11.586114], [7.68825, 0.102644, 10.673029], [5.757363, 1.805655, 9.847252], [7.676979, 3.514375, 9.025255], [7.680664, 0.95481, 8.107485], [1.915251, 2.655999, 7.25748], [5.758028, 0.128781, 6.572924], [7.688148, 1.811621, 5.404036], [3.877628, 7.72628, 15.574168], [3.844251, 5.22545, 16.245488], [1.903671, 6.902667, 17.18649], [1.902946, 4.357755, 18.076494], [3.826263, 6.065683, 18.835766], [7.670215, 3.492791, 19.7379], [7.701153, 5.999451, 0.949395], [1.941963, 7.693804, 1.699338], [1.935792, 5.140293, 2.608552], [7.69894, 6.863511, 3.523747], [7.70163, 4.302544, 4.171899], [1.90776, 6.072714, 14.336366], [3.839636, 7.79055, 13.149235], [7.684136, 5.257533, 12.457073], [1.912414, 6.959801, 11.598622], [1.913287, 4.401846, 10.678135], [7.679551, 6.107516, 9.861523], [1.913754, 7.807306, 9.023761], [1.914075, 5.250151, 8.114844], [3.837211, 6.95319, 7.260095], [7.680409, 4.431287, 6.569984], [1.920132, 6.111895, 5.40719]]}, "relaxed_by_dft_angstrom": {"symbols": ["Ir", "Ir", "Ir", "Ir", "Ir", "Ir", "Ir", "Ir", "Ir", "Ir", "Ir", "Ir", "Ir", "Ir", "Ir", "Ir", "Ir", "Ir", "Ir", "Ir", "Ir", "Ir", "Ir", "Ir", "Ir", "Ir", "Ir", "Ir", "Ir", "Ir", "Ir", "Ir", "Ir", "Ir", "Ir", "Ir", "Ir", "Ir", "Ir", "Ir", "Ir", "Ir", "Ir", "Ir", "Ir", "Te", "Ir", "Ir", "Ir", "Ir", "Ir", "Ir", "Ir", "Ir", "Ir", "Ir", "Ir", "Ir", "Ir", "Ir", "Ir", "Ir", "Ir", "Ir", "Ir", "Ir", "Ir", "Ir", "Ir", "Ir", "Ir", "Ir", "Ir", "Ir", "Ir", "Ir", "Ir", "Ir", "Ir", "Ir", "Ir", "Ir", "Ir", "Ir", "Ir", "Ir", "Ir", "Ir"], "cell": [[7.6886, 0.0, 0.0], [0.0, 8.596116, 0.0], [1.890114, -0.787977, 19.69206]], "positions": [[5.748072, 3.446694, 15.569824], [5.748223, 0.918892, 16.258709], [3.832126, 2.648092, 17.181733], [3.832776, 0.06057, 18.064986], [5.74603, 1.767238, 18.836861], [9.589873, -0.810494, 19.714999], [1.930532, 1.69002, 0.927795], [3.854852, 3.378827, 1.704912], [3.853592, 0.83932, 2.610403], [1.930933, 2.554847, 3.528213], [1.932529, -0.007899, 4.177071], [3.964789, 1.806833, 14.237526], [5.75793, 3.537848, 13.131411], [1.913002, 0.968663, 12.436012], [3.835621, 2.679505, 11.586983], [3.828231, 0.116103, 10.673811], [1.915575, 1.825999, 9.847696], [3.839655, 3.527618, 9.023057], [3.839698, 0.968711, 8.103098], [5.760926, 2.667073, 7.254393], [1.91334, 0.144196, 6.573113], [3.845408, 1.81485, 5.408178], [7.633909, 7.706211, 15.581722], [7.651461, 5.210103, 16.241624], [5.74776, 6.93777, 17.196184], [5.746386, 4.381811, 18.041765], [7.66594, 6.048254, 18.835548], [3.824549, 3.481592, 19.737406], [3.855543, 5.978026, 0.941651], [5.769808, 7.68352, 1.697743], [5.775718, 5.13148, 2.609194], [3.852386, 6.85103, 3.527053], [3.855433, 4.290272, 4.180474], [5.753613, 6.037604, 14.344093], [7.676119, 7.804755, 13.153098], [3.829818, 5.269942, 12.459105], [5.757731, 6.970231, 11.590794], [5.759044, 4.419295, 10.673607], [3.8376, 6.119508, 9.862327], [5.758997, 7.823442, 9.028728], [5.761025, 5.269268, 8.106523], [7.685564, 6.962871, 7.259482], [3.83701, 4.443485, 6.572637], [5.766206, 6.118095, 5.407297], [1.901618, 3.590803, 15.560731], [1.910416, 0.986698, 15.720279], [7.661326, 2.64803, 17.181884], [7.658893, 0.060836, 18.065779], [1.901462, 1.753817, 18.827053], [5.744998, -0.817615, 19.742187], [5.779508, 1.689526, 0.927666], [7.698921, 3.383245, 1.719158], [7.698978, 0.829732, 2.600146], [5.775011, 2.554563, 3.528875], [5.778535, -0.007218, 4.176465], [7.54426, 1.806728, 14.242273], [1.913672, 3.509632, 13.149221], [5.757345, 0.954909, 12.416583], [7.679932, 2.679206, 11.586161], [7.689282, 0.116386, 10.674482], [5.758277, 1.817908, 9.849705], [7.679367, 3.526265, 9.024466], [7.68103, 0.968816, 8.106605], [1.916875, 2.665329, 7.259931], [5.761319, 0.140705, 6.573111], [7.686798, 1.818856, 5.413499], [3.86359, 7.703909, 15.58105], [3.843737, 5.209164, 16.241578], [1.902835, 6.879094, 17.189835], [1.902266, 4.331681, 18.076505], [3.826926, 6.048231, 18.835467], [7.666368, 3.481426, 19.737446], [7.699125, 5.986212, 0.948046], [1.939929, 7.683391, 1.697399], [1.932463, 5.131401, 2.60886], [7.697031, 6.853966, 3.521509], [7.700409, 4.291348, 4.174473], [1.908695, 6.087918, 14.34707], [3.840676, 7.804503, 13.152514], [7.685055, 5.270379, 12.45866], [1.913674, 6.980146, 11.600605], [1.914846, 4.418541, 10.677746], [7.68013, 6.119526, 9.863021], [1.915296, 7.817514, 9.024491], [1.91524, 5.264876, 8.110853], [3.836478, 6.962121, 7.260013], [7.681358, 4.44481, 6.570222], [1.921599, 6.116554, 5.413304]]}}, {"cell": "clean Σ9(221) tilt boundary", "k_mesh": [4, 4, 2], "energy_eV": -1147066.0286513057, "stress_GPa": [[1.8334, -0.0, -0.0], [-0.0, 0.2645, -0.0], [-0.0, -0.0, -0.5815]], "total_site_moment_bohr_magnetons": 0.0, "start_made_by": "relaxation in the learned potential PET-OMat", "start_angstrom": {"symbols": ["Ir", "Ir", "Ir", "Ir", "Ir", "Ir", "Ir", "Ir", "Ir", "Ir", "Ir", "Ir", "Ir", "Ir", "Ir", "Ir", "Ir", "Ir", "Ir", "Ir", "Ir", "Ir", "Ir", "Ir", "Ir", "Ir", "Ir", "Ir", "Ir", "Ir", "Ir", "Ir", "Ir", "Ir", "Ir", "Ir", "Ir", "Ir", "Ir", "Ir", "Ir", "Ir", "Ir", "Ir", "Ir", "Ir", "Ir", "Ir", "Ir", "Ir", "Ir", "Ir", "Ir", "Ir", "Ir", "Ir", "Ir", "Ir", "Ir", "Ir", "Ir", "Ir", "Ir", "Ir", "Ir", "Ir", "Ir", "Ir", "Ir", "Ir", "Ir", "Ir", "Ir", "Ir", "Ir", "Ir", "Ir", "Ir", "Ir", "Ir", "Ir", "Ir", "Ir", "Ir", "Ir", "Ir", "Ir", "Ir", "Ir", "Ir", "Ir", "Ir", "Ir", "Ir", "Ir", "Ir"], "cell": [[8.154992, 0.0, -0.0], [-0.0, 8.154992, -0.0], [0.0, 0.0, 21.099792]], "positions": [[0.678684, 7.547526, 16.382604], [2.037849, 1.568102, 17.001145], [0.678684, 3.905621, 17.550378], [2.037849, 6.122814, 18.220064], [0.678684, 0.233562, 18.90288], [2.037849, 2.520916, 19.515899], [0.678684, 4.768518, 20.141892], [2.037849, 7.015633, 20.797578], [0.678684, 1.164961, 0.329285], [2.037849, 3.412075, 0.98497], [0.678684, 5.659678, 1.610963], [2.037849, 7.947032, 2.223982], [0.678684, 2.05778, 2.906798], [2.037849, 4.274973, 3.576485], [0.678684, 6.612492, 4.125717], [2.037849, 0.633068, 4.744258], [2.037849, 3.47003, 15.294155], [0.678684, 5.645598, 14.675613], [2.037849, 7.983117, 14.126381], [0.678684, 2.045318, 13.456694], [2.037849, 4.311058, 12.773879], [0.678684, 6.598411, 12.160859], [2.037849, 0.691023, 11.534866], [0.678684, 2.938137, 10.879181], [2.037849, 5.242457, 10.247682], [0.678684, 7.489571, 9.591996], [2.037849, 1.582182, 8.966003], [0.678684, 3.869536, 8.352984], [2.037849, 6.135276, 7.670168], [0.678684, 0.197477, 7.000481], [2.037849, 2.534996, 6.451249], [0.678684, 4.710563, 5.832708], [3.397014, 7.547526, 16.382604], [4.75618, 1.568102, 17.001145], [3.397014, 3.905621, 17.550378], [4.75618, 6.122814, 18.220064], [3.397014, 0.233562, 18.90288], [4.75618, 2.520916, 19.515899], [3.397014, 4.768518, 20.141892], [4.75618, 7.015633, 20.797578], [3.397014, 1.164961, 0.329285], [4.75618, 3.412075, 0.98497], [3.397014, 5.659678, 1.610963], [4.75618, 7.947032, 2.223982], [3.397014, 2.05778, 2.906798], [4.75618, 4.274973, 3.576485], [3.397014, 6.612492, 4.125717], [4.75618, 0.633068, 4.744258], [4.75618, 3.47003, 15.294155], [3.397014, 5.645598, 14.675613], [4.75618, 7.983117, 14.126381], [3.397014, 2.045318, 13.456694], [4.75618, 4.311058, 12.773879], [3.397014, 6.598411, 12.160859], [4.75618, 0.691023, 11.534866], [3.397014, 2.938137, 10.879181], [4.75618, 5.242457, 10.247682], [3.397014, 7.489571, 9.591996], [4.75618, 1.582182, 8.966003], [3.397014, 3.869536, 8.352984], [4.75618, 6.135276, 7.670168], [3.397014, 0.197477, 7.000481], [4.75618, 2.534996, 6.451249], [3.397014, 4.710563, 5.832708], [6.115345, 7.547526, 16.382604], [7.47451, 1.568102, 17.001145], [6.115345, 3.905621, 17.550378], [7.47451, 6.122814, 18.220064], [6.115345, 0.233562, 18.90288], [7.47451, 2.520916, 19.515899], [6.115345, 4.768518, 20.141892], [7.47451, 7.015633, 20.797578], [6.115345, 1.164961, 0.329285], [7.47451, 3.412075, 0.98497], [6.115345, 5.659678, 1.610963], [7.47451, 7.947032, 2.223982], [6.115345, 2.05778, 2.906798], [7.47451, 4.274973, 3.576485], [6.115345, 6.612492, 4.125717], [7.47451, 0.633068, 4.744258], [7.47451, 3.47003, 15.294155], [6.115345, 5.645598, 14.675613], [7.47451, 7.983117, 14.126381], [6.115345, 2.045318, 13.456694], [7.47451, 4.311058, 12.773879], [6.115345, 6.598411, 12.160859], [7.47451, 0.691023, 11.534866], [6.115345, 2.938137, 10.879181], [7.47451, 5.242457, 10.247682], [6.115345, 7.489571, 9.591996], [7.47451, 1.582182, 8.966003], [6.115345, 3.869536, 8.352984], [7.47451, 6.135276, 7.670168], [6.115345, 0.197477, 7.000481], [7.47451, 2.534996, 6.451249], [6.115345, 4.710563, 5.832708]]}, "relaxed_by_dft_angstrom": {"symbols": ["Ir", "Ir", "Ir", "Ir", "Ir", "Ir", "Ir", "Ir", "Ir", "Ir", "Ir", "Ir", "Ir", "Ir", "Ir", "Ir", "Ir", "Ir", "Ir", "Ir", "Ir", "Ir", "Ir", "Ir", "Ir", "Ir", "Ir", "Ir", "Ir", "Ir", "Ir", "Ir", "Ir", "Ir", "Ir", "Ir", "Ir", "Ir", "Ir", "Ir", "Ir", "Ir", "Ir", "Ir", "Ir", "Ir", "Ir", "Ir", "Ir", "Ir", "Ir", "Ir", "Ir", "Ir", "Ir", "Ir", "Ir", "Ir", "Ir", "Ir", "Ir", "Ir", "Ir", "Ir", "Ir", "Ir", "Ir", "Ir", "Ir", "Ir", "Ir", "Ir", "Ir", "Ir", "Ir", "Ir", "Ir", "Ir", "Ir", "Ir", "Ir", "Ir", "Ir", "Ir", "Ir", "Ir", "Ir", "Ir", "Ir", "Ir", "Ir", "Ir", "Ir", "Ir", "Ir", "Ir"], "cell": [[8.154992, 0.0, 0.0], [0.0, 8.154992, 0.0], [0.0, 0.0, 21.099792]], "positions": [[0.678684, 7.545888, 16.38492], [2.037849, 1.570684, 17.001406], [0.678684, 3.912919, 17.555837], [2.037849, 6.133328, 18.237597], [0.678684, 0.245421, 18.905398], [2.037849, 2.519576, 19.513213], [0.678684, 4.77002, 20.144828], [2.037849, 7.016906, 20.796733], [0.678684, 1.163688, 0.330129], [2.037849, 3.410573, 0.982035], [0.678684, 5.661018, 1.613649], [2.037849, 7.935173, 2.221464], [0.678684, 2.047265, 2.889265], [2.037849, 4.267675, 3.571025], [0.678684, 6.609909, 4.125457], [2.037849, 0.634706, 4.741943], [2.037849, 3.468392, 15.291839], [0.678684, 5.64818, 14.675353], [2.037849, 7.990415, 14.120921], [0.678684, 2.055832, 13.439161], [2.037849, 4.322917, 12.77136], [0.678684, 6.597072, 12.163545], [2.037849, 0.692524, 11.531931], [0.678684, 2.93941, 10.880025], [2.037849, 5.241184, 10.246837], [0.678684, 7.488069, 9.594932], [2.037849, 1.583522, 8.963317], [0.678684, 3.857677, 8.355502], [2.037849, 6.124761, 7.687701], [0.678684, 0.190179, 7.005941], [2.037849, 2.532413, 6.45151], [0.678684, 4.712202, 5.835024], [3.397014, 7.545888, 16.38492], [4.75618, 1.570684, 17.001406], [3.397014, 3.912919, 17.555837], [4.75618, 6.133328, 18.237597], [3.397014, 0.245421, 18.905398], [4.75618, 2.519576, 19.513213], [3.397014, 4.77002, 20.144828], [4.75618, 7.016906, 20.796733], [3.397014, 1.163688, 0.330129], [4.75618, 3.410573, 0.982035], [3.397014, 5.661018, 1.613649], [4.75618, 7.935173, 2.221464], [3.397014, 2.047265, 2.889265], [4.75618, 4.267675, 3.571025], [3.397014, 6.609909, 4.125457], [4.75618, 0.634706, 4.741943], [4.75618, 3.468392, 15.291839], [3.397014, 5.64818, 14.675353], [4.75618, 7.990415, 14.120921], [3.397014, 2.055832, 13.439161], [4.75618, 4.322917, 12.77136], [3.397014, 6.597072, 12.163545], [4.75618, 0.692524, 11.531931], [3.397014, 2.93941, 10.880025], [4.75618, 5.241184, 10.246837], [3.397014, 7.488069, 9.594932], [4.75618, 1.583522, 8.963317], [3.397014, 3.857677, 8.355502], [4.75618, 6.124761, 7.687701], [3.397014, 0.190179, 7.005941], [4.75618, 2.532413, 6.45151], [3.397014, 4.712202, 5.835024], [6.115345, 7.545888, 16.38492], [7.47451, 1.570684, 17.001406], [6.115345, 3.912919, 17.555837], [7.47451, 6.133328, 18.237597], [6.115345, 0.245421, 18.905398], [7.47451, 2.519576, 19.513213], [6.115345, 4.77002, 20.144828], [7.47451, 7.016906, 20.796733], [6.115345, 1.163688, 0.330129], [7.47451, 3.410573, 0.982035], [6.115345, 5.661018, 1.613649], [7.47451, 7.935173, 2.221464], [6.115345, 2.047265, 2.889265], [7.47451, 4.267675, 3.571025], [6.115345, 6.609909, 4.125457], [7.47451, 0.634706, 4.741943], [7.47451, 3.468392, 15.291839], [6.115345, 5.64818, 14.675353], [7.47451, 7.990415, 14.120921], [6.115345, 2.055832, 13.439161], [7.47451, 4.322917, 12.77136], [6.115345, 6.597072, 12.163545], [7.47451, 0.692524, 11.531931], [6.115345, 2.93941, 10.880025], [7.47451, 5.241184, 10.246837], [6.115345, 7.488069, 9.594932], [7.47451, 1.583522, 8.963317], [6.115345, 3.857677, 8.355502], [7.47451, 6.124761, 7.687701], [6.115345, 0.190179, 7.005941], [7.47451, 2.532413, 6.45151], [6.115345, 4.712202, 5.835024]]}}, {"cell": "Σ9(221) tilt boundary with one Te", "site": "in place of one Ir, 0.2 Å from site 2, with like sites only 2.72 Å apart, 11 neighbours at 2.55–3.21 Å and the next at 3.69", "energy_from_the_grain_eV": -1.374, "k_mesh": [4, 4, 2], "energy_eV": -1142110.9320295025, "stress_GPa": [[0.6324, -0.0, -0.0], [-0.0, -1.3222, 0.1757], [-0.0, 0.1757, -2.1704]], "total_site_moment_bohr_magnetons": 0.0, "start_made_by": "relaxation in the learned potential PET-OMat", "start_angstrom": {"symbols": ["Ir", "Ir", "Ir", "Ir", "Ir", "Ir", "Ir", "Ir", "Ir", "Ir", "Ir", "Ir", "Ir", "Ir", "Ir", "Ir", "Ir", "Ir", "Ir", "Ir", "Ir", "Ir", "Ir", "Ir", "Ir", "Ir", "Ir", "Ir", "Ir", "Ir", "Ir", "Ir", "Ir", "Ir", "Ir", "Ir", "Ir", "Ir", "Ir", "Ir", "Ir", "Ir", "Ir", "Ir", "Ir", "Ir", "Ir", "Ir", "Ir", "Ir", "Ir", "Ir", "Ir", "Ir", "Ir", "Ir", "Ir", "Ir", "Ir", "Ir", "Ir", "Ir", "Ir", "Ir", "Ir", "Ir", "Ir", "Ir", "Ir", "Ir", "Ir", "Ir", "Ir", "Ir", "Ir", "Ir", "Ir", "Ir", "Ir", "Ir", "Ir", "Te", "Ir", "Ir", "Ir", "Ir", "Ir", "Ir", "Ir", "Ir", "Ir", "Ir", "Ir", "Ir", "Ir", "Ir"], "cell": [[8.154992, 0.0, 0.0], [0.0, 8.154992, 0.0], [0.0, 0.0, 21.099792]], "positions": [[0.679175, 7.552621, 16.394903], [2.038793, 1.580657, 17.023553], [0.683893, 3.914716, 17.56961], [2.038793, 6.135925, 18.246595], [0.682543, 0.242184, 18.927266], [2.038793, 2.521912, 19.531998], [0.677092, 4.776035, 20.157173], [2.038793, 7.015243, 20.813193], [0.682028, 1.165577, 0.346598], [2.038793, 3.415472, 0.99279], [0.679828, 5.661798, 1.628135], [2.038793, 7.93567, 2.232514], [0.68017, 2.051535, 2.89872], [2.038793, 4.268242, 3.579129], [0.67943, 6.615262, 4.135142], [2.038793, 0.638849, 4.744798], [2.038793, 3.466834, 15.290253], [0.72004, 5.666576, 14.652784], [2.038793, 8.001028, 14.119509], [0.691187, 2.071204, 13.409809], [2.038793, 4.302582, 12.751325], [0.675157, 6.609477, 12.15944], [2.038793, 0.686354, 11.510165], [0.681597, 2.937951, 10.850307], [2.038793, 5.250644, 10.244948], [0.676481, 7.493644, 9.583088], [2.038793, 1.598905, 8.965008], [0.678515, 3.870416, 8.345386], [2.038793, 6.132047, 7.683729], [0.68275, 0.193669, 7.000704], [2.038793, 2.536919, 6.450044], [0.680762, 4.716082, 5.834336], [3.398411, 7.552621, 16.394903], [4.747579, 1.576557, 17.058877], [3.393694, 3.914716, 17.56961], [4.754807, 6.134967, 18.248767], [3.395043, 0.242184, 18.927266], [4.751927, 2.521742, 19.54251], [3.400494, 4.776035, 20.157173], [4.756772, 7.016717, 20.815346], [3.395558, 1.165577, 0.346598], [4.756363, 3.41514, 0.996987], [3.397758, 5.661798, 1.628135], [4.757107, 7.937153, 2.232058], [3.397416, 2.051535, 2.89872], [4.757003, 4.267704, 3.581973], [3.398156, 6.615262, 4.135142], [4.758888, 0.637598, 4.746511], [4.714524, 3.387502, 15.295348], [3.357547, 5.666576, 14.652784], [4.719134, 8.059106, 14.120358], [3.3864, 2.071204, 13.409809], [4.738422, 4.316899, 12.72193], [3.40243, 6.609477, 12.15944], [4.756525, 0.69821, 11.516844], [3.395989, 2.937951, 10.850307], [4.760855, 5.257886, 10.241295], [3.401105, 7.493644, 9.583088], [4.757504, 1.592251, 8.947322], [3.399072, 3.870416, 8.345386], [4.755837, 6.129309, 7.680452], [3.394837, 0.193669, 7.000704], [4.757543, 2.540951, 6.443216], [3.396824, 4.716082, 5.834336], [6.116289, 7.610986, 16.400236], [7.484999, 1.576557, 17.058877], [6.116289, 3.877905, 17.601065], [7.477771, 6.134967, 18.248767], [6.116289, 0.248808, 18.942998], [7.480652, 2.521742, 19.54251], [6.116289, 4.775264, 20.158265], [7.475807, 7.016717, 20.815346], [6.116289, 1.1663, 0.348216], [7.476215, 3.41514, 0.996987], [6.116289, 5.661828, 1.626647], [7.475471, 7.937153, 2.232058], [6.116289, 2.051591, 2.899745], [7.475575, 4.267704, 3.581973], [6.116289, 6.613789, 4.134786], [7.473691, 0.637598, 4.746511], [7.518054, 3.387502, 15.295348], [6.116289, 5.580956, 14.840992], [7.513444, 8.059106, 14.120358], [6.116289, 2.07228, 13.426934], [7.494156, 4.316899, 12.72193], [6.116289, 6.614278, 12.184223], [7.476054, 0.69821, 11.516844], [6.116289, 2.943181, 10.872528], [7.471723, 5.257886, 10.241295], [6.116289, 7.50268, 9.573318], [7.475075, 1.592251, 8.947322], [6.116289, 3.866556, 8.351944], [7.476741, 6.129309, 7.680452], [6.116289, 0.195449, 7.01405], [7.475036, 2.540951, 6.443216], [6.116289, 4.716531, 5.836272]]}, "relaxed_by_dft_angstrom": {"symbols": ["Ir", "Ir", "Ir", "Ir", "Ir", "Ir", "Ir", "Ir", "Ir", "Ir", "Ir", "Ir", "Ir", "Ir", "Ir", "Ir", "Ir", "Ir", "Ir", "Ir", "Ir", "Ir", "Ir", "Ir", "Ir", "Ir", "Ir", "Ir", "Ir", "Ir", "Ir", "Ir", "Ir", "Ir", "Ir", "Ir", "Ir", "Ir", "Ir", "Ir", "Ir", "Ir", "Ir", "Ir", "Ir", "Ir", "Ir", "Ir", "Ir", "Ir", "Ir", "Ir", "Ir", "Ir", "Ir", "Ir", "Ir", "Ir", "Ir", "Ir", "Ir", "Ir", "Ir", "Ir", "Ir", "Ir", "Ir", "Ir", "Ir", "Ir", "Ir", "Ir", "Ir", "Ir", "Ir", "Ir", "Ir", "Ir", "Ir", "Ir", "Ir", "Te", "Ir", "Ir", "Ir", "Ir", "Ir", "Ir", "Ir", "Ir", "Ir", "Ir", "Ir", "Ir", "Ir", "Ir"], "cell": [[8.154992, 0.0, 0.0], [0.0, 8.154992, 0.0], [0.0, 0.0, 21.099792]], "positions": [[0.678265, 7.553278, 16.398616], [2.038793, 1.574627, 17.025021], [0.686335, 3.908388, 17.577285], [2.038793, 6.134417, 18.246054], [0.680942, 0.239357, 18.925442], [2.038793, 2.519364, 19.533398], [0.678185, 4.773707, 20.159602], [2.038793, 7.012619, 20.812918], [0.68173, 1.163273, 0.347937], [2.038793, 3.411653, 0.995129], [0.679955, 5.6589, 1.62935], [2.038793, 7.934301, 2.231939], [0.679306, 2.05066, 2.90076], [2.038793, 4.26708, 3.580962], [0.679571, 6.614629, 4.133415], [2.038793, 0.63655, 4.743987], [2.038793, 3.472394, 15.288693], [0.733769, 5.678101, 14.638331], [2.038793, 8.008047, 14.125056], [0.683945, 2.071233, 13.412458], [2.038793, 4.299481, 12.747019], [0.674456, 6.612152, 12.152151], [2.038793, 0.69297, 11.515225], [0.680348, 2.943807, 10.853157], [2.038793, 5.255416, 10.24009], [0.676082, 7.497784, 9.582358], [2.038793, 1.599943, 8.963807], [0.678316, 3.874272, 8.345306], [2.038793, 6.135924, 7.684082], [0.685105, 0.198775, 6.99732], [2.038793, 2.54057, 6.446877], [0.680017, 4.720813, 5.834891], [3.399321, 7.553278, 16.398616], [4.749271, 1.578414, 17.050695], [3.391251, 3.908388, 17.577285], [4.754758, 6.129912, 18.246518], [3.396644, 0.239357, 18.925442], [4.751586, 2.518729, 19.542559], [3.399401, 4.773707, 20.159602], [4.756538, 7.015613, 20.816792], [3.395857, 1.163273, 0.347937], [4.757133, 3.411576, 0.996294], [3.397632, 5.6589, 1.62935], [4.757202, 7.936586, 2.233704], [3.398281, 2.05066, 2.90076], [4.757547, 4.267257, 3.581625], [3.398015, 6.614629, 4.133415], [4.758033, 0.63522, 4.748996], [4.706752, 3.39019, 15.298156], [3.343817, 5.678101, 14.638331], [4.722325, 8.048959, 14.118248], [3.393641, 2.071233, 13.412458], [4.748052, 4.32099, 12.72809], [3.40313, 6.612152, 12.152151], [4.754878, 0.704299, 11.516187], [3.397238, 2.943807, 10.853157], [4.762098, 5.259001, 10.238973], [3.401504, 7.497784, 9.582358], [4.75733, 1.594682, 8.945389], [3.39927, 3.874272, 8.345306], [4.754587, 6.136568, 7.676227], [3.392481, 0.198775, 6.99732], [4.757752, 2.545082, 6.44278], [3.397569, 4.720813, 5.834891], [6.116289, 7.582794, 16.40415], [7.483307, 1.578414, 17.050695], [6.116289, 3.871418, 17.602493], [7.47782, 6.129912, 18.246518], [6.116289, 0.238107, 18.938708], [7.480992, 2.518729, 19.542559], [6.116289, 4.772074, 20.155329], [7.47604, 7.015613, 20.816792], [6.116289, 1.161857, 0.343725], [7.475445, 3.411576, 0.996294], [6.116289, 5.658291, 1.625754], [7.475376, 7.936586, 2.233704], [6.116289, 2.050164, 2.902379], [7.475031, 4.267257, 3.581625], [6.116289, 6.612491, 4.134425], [7.474545, 0.63522, 4.748996], [7.525826, 3.39019, 15.298156], [6.116289, 5.548999, 14.863098], [7.510253, 8.048959, 14.118248], [6.116289, 2.069575, 13.434856], [7.484526, 4.32099, 12.72809], [6.116289, 6.631029, 12.183159], [7.477701, 0.704299, 11.516187], [6.116289, 2.944837, 10.869318], [7.470481, 5.259001, 10.238973], [6.116289, 7.509381, 9.574235], [7.475249, 1.594682, 8.945389], [6.116289, 3.872328, 8.352816], [7.477991, 6.136568, 7.676227], [6.116289, 0.199773, 7.016496], [7.474826, 2.545082, 6.44278], [6.116289, 4.719655, 5.837739]]}}, {"cell": "Σ9(221) tilt boundary with one Te", "site": "in place of one Ir, 0.1 Å from site 1, with like sites only 2.72 Å apart, 10 neighbours at 2.56–2.79 Å and the next at 3.69", "energy_from_the_grain_eV": -1.013, "k_mesh": [4, 4, 2], "energy_eV": -1142110.5418095067, "stress_GPa": [[0.3759, -0.0, -0.0], [-0.0, -0.9684, -0.0581], [-0.0, -0.0581, -3.033]], "total_site_moment_bohr_magnetons": 0.0, "start_made_by": "relaxation in the learned potential PET-OMat", "start_angstrom": {"symbols": ["Ir", "Ir", "Ir", "Ir", "Ir", "Ir", "Ir", "Ir", "Ir", "Ir", "Ir", "Ir", "Ir", "Ir", "Ir", "Ir", "Ir", "Ir", "Ir", "Ir", "Ir", "Ir", "Ir", "Ir", "Ir", "Ir", "Ir", "Ir", "Ir", "Ir", "Ir", "Ir", "Ir", "Ir", "Ir", "Ir", "Ir", "Ir", "Ir", "Ir", "Ir", "Ir", "Ir", "Ir", "Ir", "Ir", "Ir", "Ir", "Ir", "Ir", "Ir", "Ir", "Ir", "Ir", "Ir", "Ir", "Ir", "Ir", "Ir", "Ir", "Ir", "Ir", "Ir", "Ir", "Te", "Ir", "Ir", "Ir", "Ir", "Ir", "Ir", "Ir", "Ir", "Ir", "Ir", "Ir", "Ir", "Ir", "Ir", "Ir", "Ir", "Ir", "Ir", "Ir", "Ir", "Ir", "Ir", "Ir", "Ir", "Ir", "Ir", "Ir", "Ir", "Ir", "Ir", "Ir"], "cell": [[8.154992, 0.0, 0.0], [0.0, 8.154992, 0.0], [0.0, 0.0, 21.099792]], "positions": [[0.724504, 7.57084, 16.391392], [2.038793, 1.604512, 17.040536], [0.678566, 3.9482, 17.554938], [2.038793, 6.129373, 18.252379], [0.678473, 0.259977, 18.924439], [2.038793, 2.541048, 19.535465], [0.684492, 4.784464, 20.186484], [2.038793, 7.035058, 20.82509], [0.681459, 1.1798, 0.352602], [2.038793, 3.43443, 0.990451], [0.679908, 5.677491, 1.642905], [2.038793, 7.94857, 2.240539], [0.683743, 2.062779, 2.906627], [2.038793, 4.275652, 3.585695], [0.68032, 6.62142, 4.149907], [2.038793, 0.647109, 4.745645], [2.038793, 3.462481, 15.289484], [0.674211, 5.647424, 14.671736], [2.038793, 7.971775, 14.095021], [0.681271, 2.051956, 13.430778], [2.038793, 4.314705, 12.760785], [0.682849, 6.577187, 12.137323], [2.038793, 0.684968, 11.516465], [0.682953, 2.930771, 10.868785], [2.038793, 5.233129, 10.235673], [0.680654, 7.481223, 9.582078], [2.038793, 1.572915, 8.951121], [0.680421, 3.847397, 8.348295], [2.038793, 6.117478, 7.684696], [0.679352, 0.178775, 6.997178], [2.038793, 2.530032, 6.451534], [0.680286, 4.705853, 5.838538], [3.353082, 7.57084, 16.391392], [4.736865, 1.625511, 17.061084], [3.39902, 3.9482, 17.554938], [4.726505, 6.142504, 18.308694], [3.399113, 0.259977, 18.924439], [4.75377, 2.546018, 19.549187], [3.393094, 4.784464, 20.186484], [4.752088, 7.032884, 20.832192], [3.396127, 1.1798, 0.352602], [4.755441, 3.430138, 1.010056], [3.397678, 5.677491, 1.642905], [4.75491, 7.948971, 2.244409], [3.393843, 2.062779, 2.906627], [4.756993, 4.279998, 3.585327], [3.397266, 6.62142, 4.149907], [4.757245, 0.647096, 4.747743], [4.755162, 3.4571, 15.284081], [3.403375, 5.647424, 14.671736], [4.713601, 7.970532, 14.042864], [3.396316, 2.051956, 13.430778], [4.746998, 4.300294, 12.740841], [3.394738, 6.577187, 12.137323], [4.759937, 0.689296, 11.504385], [3.394633, 2.930771, 10.868785], [4.757064, 5.231753, 10.23001], [3.396932, 7.481223, 9.582078], [4.75571, 1.575185, 8.951642], [3.397165, 3.847397, 8.348295], [4.756845, 6.117863, 7.683256], [3.398234, 0.178775, 6.997178], [4.757139, 2.530987, 6.448829], [3.3973, 4.705853, 5.838538], [6.116289, 7.499986, 16.36372], [7.495713, 1.625511, 17.061084], [6.116289, 3.915701, 17.573126], [7.506073, 6.142504, 18.308694], [6.116289, 0.290048, 18.992194], [7.478808, 2.546018, 19.549187], [6.116289, 4.788191, 20.166604], [7.480491, 7.032884, 20.832192], [6.116289, 1.188025, 0.374033], [7.477137, 3.430138, 1.010056], [6.116289, 5.678084, 1.635634], [7.477668, 7.948971, 2.244409], [6.116289, 2.058743, 2.895383], [7.475585, 4.279998, 3.585327], [6.116289, 6.62213, 4.149747], [7.475333, 0.647096, 4.747743], [7.477417, 3.4571, 15.284081], [6.116289, 5.6135, 14.5936], [7.518977, 7.970532, 14.042864], [6.116289, 2.045003, 13.434661], [7.48558, 4.300294, 12.740841], [6.116289, 6.590215, 12.136843], [7.472641, 0.689296, 11.504385], [6.116289, 2.930388, 10.864221], [7.475515, 5.231753, 10.23001], [6.116289, 7.480977, 9.578258], [7.476868, 1.575185, 8.951642], [6.116289, 3.849112, 8.348942], [7.475733, 6.117863, 7.683256], [6.116289, 0.180059, 6.995143], [7.475439, 2.530987, 6.448829], [6.116289, 4.705786, 5.838281]]}, "relaxed_by_dft_angstrom": {"symbols": ["Ir", "Ir", "Ir", "Ir", "Ir", "Ir", "Ir", "Ir", "Ir", "Ir", "Ir", "Ir", "Ir", "Ir", "Ir", "Ir", "Ir", "Ir", "Ir", "Ir", "Ir", "Ir", "Ir", "Ir", "Ir", "Ir", "Ir", "Ir", "Ir", "Ir", "Ir", "Ir", "Ir", "Ir", "Ir", "Ir", "Ir", "Ir", "Ir", "Ir", "Ir", "Ir", "Ir", "Ir", "Ir", "Ir", "Ir", "Ir", "Ir", "Ir", "Ir", "Ir", "Ir", "Ir", "Ir", "Ir", "Ir", "Ir", "Ir", "Ir", "Ir", "Ir", "Ir", "Ir", "Te", "Ir", "Ir", "Ir", "Ir", "Ir", "Ir", "Ir", "Ir", "Ir", "Ir", "Ir", "Ir", "Ir", "Ir", "Ir", "Ir", "Ir", "Ir", "Ir", "Ir", "Ir", "Ir", "Ir", "Ir", "Ir", "Ir", "Ir", "Ir", "Ir", "Ir", "Ir"], "cell": [[8.154992, 0.0, 0.0], [0.0, 8.154992, 0.0], [0.0, 0.0, 21.099792]], "positions": [[0.728346, 7.561784, 16.403055], [2.038793, 1.601623, 17.028713], [0.67859, 3.922516, 17.564955], [2.038793, 6.120743, 18.26004], [0.67681, 0.255892, 18.926236], [2.038793, 2.526012, 19.542549], [0.68413, 4.779536, 20.179704], [2.038793, 7.032346, 20.822985], [0.680164, 1.17416, 0.359164], [2.038793, 3.427932, 0.991179], [0.680046, 5.672174, 1.642656], [2.038793, 7.945128, 2.241275], [0.685205, 2.062066, 2.908567], [2.038793, 4.272299, 3.587696], [0.679523, 6.620386, 4.147305], [2.038793, 0.646195, 4.744556], [2.038793, 3.47831, 15.295005], [0.67488, 5.660315, 14.652077], [2.038793, 7.992912, 14.108036], [0.676783, 2.060488, 13.43531], [2.038793, 4.315635, 12.76381], [0.681355, 6.580166, 12.133686], [2.038793, 0.694929, 11.519897], [0.685193, 2.93252, 10.86595], [2.038793, 5.234088, 10.232488], [0.680334, 7.486162, 9.584821], [2.038793, 1.572619, 8.946871], [0.682755, 3.851453, 8.347717], [2.038793, 6.124138, 7.683715], [0.679238, 0.182255, 6.995803], [2.038793, 2.531534, 6.449867], [0.681009, 4.709249, 5.83922], [3.34924, 7.561784, 16.403055], [4.728609, 1.617036, 17.056345], [3.398996, 3.922516, 17.564955], [4.726675, 6.132942, 18.294827], [3.400777, 0.255892, 18.926236], [4.753554, 2.540236, 19.554832], [3.393456, 4.779536, 20.179704], [4.754141, 7.027406, 20.830588], [3.397422, 1.17416, 0.359164], [4.756979, 3.424919, 1.01027], [3.397541, 5.672174, 1.642656], [4.756295, 7.94714, 2.245555], [3.392381, 2.062066, 2.908567], [4.758127, 4.278818, 3.586156], [3.398063, 6.620386, 4.147305], [4.758764, 0.643422, 4.74986], [4.758666, 3.48132, 15.28802], [3.402706, 5.660315, 14.652077], [4.712259, 7.974683, 14.049693], [3.400803, 2.060488, 13.43531], [4.752139, 4.300288, 12.735021], [3.396231, 6.580166, 12.133686], [4.758049, 0.693605, 11.515011], [3.392393, 2.93252, 10.86595], [4.756803, 5.237334, 10.229284], [3.397252, 7.486162, 9.584821], [4.756391, 1.578413, 8.953575], [3.394831, 3.851453, 8.347717], [4.75686, 6.123097, 7.681304], [3.398348, 0.182255, 6.995803], [4.757, 2.534051, 6.447645], [3.396577, 4.709249, 5.83922], [6.116289, 7.481809, 16.357385], [7.50397, 1.617036, 17.056345], [6.116289, 3.892178, 17.587896], [7.505903, 6.132942, 18.294827], [6.116289, 0.283804, 18.977643], [7.479024, 2.540236, 19.554832], [6.116289, 4.786789, 20.168471], [7.478437, 7.027406, 20.830588], [6.116289, 1.181568, 0.368211], [7.475599, 3.424919, 1.01027], [6.116289, 5.673983, 1.630799], [7.476283, 7.94714, 2.245555], [6.116289, 2.058375, 2.901842], [7.474451, 4.278818, 3.586156], [6.116289, 6.617315, 4.144505], [7.473814, 0.643422, 4.74986], [7.473912, 3.48132, 15.28802], [6.116289, 5.637057, 14.579315], [7.520319, 7.974683, 14.049693], [6.116289, 2.055308, 13.446045], [7.480439, 4.300288, 12.735021], [6.116289, 6.599029, 12.126518], [7.474529, 0.693605, 11.515011], [6.116289, 2.933254, 10.862058], [7.475775, 5.237334, 10.229284], [6.116289, 7.489864, 9.577358], [7.476187, 1.578413, 8.953575], [6.116289, 3.852328, 8.349099], [7.475718, 6.123097, 7.681304], [6.116289, 0.183589, 6.99382], [7.475578, 2.534051, 6.447645], [6.116289, 4.708199, 5.840108]]}}, {"cell": "Σ9(221) tilt boundary with one Te", "site": "in place of one Ir, 0.2 Å from site 4, with like sites only 2.72 Å apart, 11 neighbours at 2.68–2.94 Å and the next at 3.67", "energy_from_the_grain_eV": -0.749, "k_mesh": [4, 4, 2], "energy_eV": -1142110.3050634945, "stress_GPa": [[0.2021, -0.0, -0.0], [-0.0, -1.5339, -0.0296], [-0.0, -0.0296, -2.2464]], "total_site_moment_bohr_magnetons": 0.0, "start_made_by": "relaxation in the learned potential PET-OMat", "start_angstrom": {"symbols": ["Ir", "Ir", "Ir", "Ir", "Ir", "Ir", "Ir", "Ir", "Ir", "Ir", "Ir", "Ir", "Ir", "Ir", "Ir", "Ir", "Ir", "Ir", "Ir", "Ir", "Ir", "Ir", "Ir", "Ir", "Ir", "Ir", "Ir", "Ir", "Te", "Ir", "Ir", "Ir", "Ir", "Ir", "Ir", "Ir", "Ir", "Ir", "Ir", "Ir", "Ir", "Ir", "Ir", "Ir", "Ir", "Ir", "Ir", "Ir", "Ir", "Ir", "Ir", "Ir", "Ir", "Ir", "Ir", "Ir", "Ir", "Ir", "Ir", "Ir", "Ir", "Ir", "Ir", "Ir", "Ir", "Ir", "Ir", "Ir", "Ir", "Ir", "Ir", "Ir", "Ir", "Ir", "Ir", "Ir", "Ir", "Ir", "Ir", "Ir", "Ir", "Ir", "Ir", "Ir", "Ir", "Ir", "Ir", "Ir", "Ir", "Ir", "Ir", "Ir", "Ir", "Ir", "Ir", "Ir"], "cell": [[8.154992, 0.0, 0.0], [0.0, 8.154992, 0.0], [0.0, 0.0, 21.099792]], "positions": [[0.6803, 7.556268, 16.395022], [2.038793, 1.579484, 17.002592], [0.680082, 3.924234, 17.558074], [2.038793, 6.145646, 18.2415], [0.679725, 0.260686, 18.905826], [2.038793, 2.531839, 19.511085], [0.679647, 4.781855, 20.142447], [2.038793, 7.03452, 20.791076], [0.679341, 1.176435, 0.328977], [2.038793, 3.421951, 0.974594], [0.681505, 5.680477, 1.59563], [2.038793, 7.948372, 2.219482], [0.678979, 2.058865, 2.886766], [2.038793, 4.289828, 3.529595], [0.678197, 6.618191, 4.111591], [2.038793, 0.656284, 4.740291], [2.038793, 3.47391, 15.299345], [0.677963, 5.65196, 14.699901], [2.038793, 7.987528, 14.13405], [0.680451, 2.052959, 13.464564], [2.038793, 4.315878, 12.806214], [0.678782, 6.594072, 12.183691], [2.038793, 0.690597, 11.551153], [0.678832, 2.937573, 10.905395], [2.038793, 5.227086, 10.291772], [0.665352, 7.488927, 9.644095], [2.038793, 1.571917, 8.993246], [0.665104, 3.82441, 8.386473], [2.038793, 6.168898, 7.473056], [0.644455, 0.260613, 7.029819], [2.038793, 2.523834, 6.491055], [0.648471, 4.62088, 5.770133], [3.397286, 7.556268, 16.395022], [4.757585, 1.578092, 17.001482], [3.397504, 3.924234, 17.558074], [4.756747, 6.144996, 18.241378], [3.397861, 0.260686, 18.905826], [4.757153, 2.532407, 19.510664], [3.397939, 4.781855, 20.142447], [4.757981, 7.033403, 20.790369], [3.398245, 1.176435, 0.328977], [4.757421, 3.421086, 0.975464], [3.396081, 5.680477, 1.59563], [4.75771, 7.94749, 2.217561], [3.398607, 2.058865, 2.886766], [4.766301, 4.298526, 3.523354], [3.399389, 6.618191, 4.111591], [4.761513, 0.648143, 4.735254], [4.761234, 3.473179, 15.301981], [3.399624, 5.65196, 14.699901], [4.756398, 7.990166, 14.140837], [3.397135, 2.052959, 13.464564], [4.75501, 4.32573, 12.792883], [3.398804, 6.594072, 12.183691], [4.760438, 0.692314, 11.563392], [3.398754, 2.937573, 10.905395], [4.749198, 5.237231, 10.264098], [3.412234, 7.488927, 9.644095], [4.7667, 1.575323, 8.999031], [3.412482, 3.82441, 8.386473], [4.800877, 6.101367, 7.712649], [3.433131, 0.260613, 7.029819], [4.780573, 2.50996, 6.48547], [3.429116, 4.62088, 5.770133], [6.116289, 7.554361, 16.394199], [7.474993, 1.578092, 17.001482], [6.116289, 3.92502, 17.558985], [7.475831, 6.144996, 18.241378], [6.116289, 0.25989, 18.905533], [7.475426, 2.532407, 19.510664], [6.116289, 4.782548, 20.142479], [7.474597, 7.033403, 20.790369], [6.116289, 1.175699, 0.327497], [7.475158, 3.421086, 0.975464], [6.116289, 5.681558, 1.602248], [7.474868, 7.94749, 2.217561], [6.116289, 2.06119, 2.882995], [7.466277, 4.298526, 3.523354], [6.116289, 6.616351, 4.134259], [7.471066, 0.648143, 4.735254], [7.471344, 3.473179, 15.301981], [6.116289, 5.65102, 14.692636], [7.47618, 7.990166, 14.140837], [6.116289, 2.048996, 13.439554], [7.477568, 4.32573, 12.792883], [6.116289, 6.594174, 12.181242], [7.47214, 0.692314, 11.563392], [6.116289, 2.946979, 10.909147], [7.483381, 5.237231, 10.264098], [6.116289, 7.496016, 9.605524], [7.465878, 1.575323, 8.999031], [6.116289, 3.85248, 8.384591], [7.431701, 6.101367, 7.712649], [6.116289, 0.158551, 6.995442], [7.452005, 2.50996, 6.48547], [6.116289, 4.674499, 5.823166]]}, "relaxed_by_dft_angstrom": {"symbols": ["Ir", "Ir", "Ir", "Ir", "Ir", "Ir", "Ir", "Ir", "Ir", "Ir", "Ir", "Ir", "Ir", "Ir", "Ir", "Ir", "Ir", "Ir", "Ir", "Ir", "Ir", "Ir", "Ir", "Ir", "Ir", "Ir", "Ir", "Ir", "Te", "Ir", "Ir", "Ir", "Ir", "Ir", "Ir", "Ir", "Ir", "Ir", "Ir", "Ir", "Ir", "Ir", "Ir", "Ir", "Ir", "Ir", "Ir", "Ir", "Ir", "Ir", "Ir", "Ir", "Ir", "Ir", "Ir", "Ir", "Ir", "Ir", "Ir", "Ir", "Ir", "Ir", "Ir", "Ir", "Ir", "Ir", "Ir", "Ir", "Ir", "Ir", "Ir", "Ir", "Ir", "Ir", "Ir", "Ir", "Ir", "Ir", "Ir", "Ir", "Ir", "Ir", "Ir", "Ir", "Ir", "Ir", "Ir", "Ir", "Ir", "Ir", "Ir", "Ir", "Ir", "Ir", "Ir", "Ir"], "cell": [[8.154992, 0.0, 0.0], [0.0, 8.154992, 0.0], [0.0, 0.0, 21.099792]], "positions": [[0.679706, 7.557895, 16.394552], [2.038793, 1.580783, 17.004142], [0.678393, 3.924234, 17.554376], [2.038793, 6.140196, 18.237696], [0.680892, 0.255829, 18.904965], [2.038793, 2.529543, 19.512067], [0.679008, 4.777108, 20.142701], [2.038793, 7.028829, 20.790842], [0.679524, 1.172269, 0.325967], [2.038793, 3.412617, 0.977244], [0.681848, 5.671626, 1.592096], [2.038793, 7.949072, 2.218177], [0.678343, 2.049098, 2.89348], [2.038793, 4.287678, 3.538652], [0.678409, 6.608872, 4.099976], [2.038793, 0.64418, 4.739836], [2.038793, 3.472807, 15.297828], [0.67844, 5.650323, 14.700006], [2.038793, 7.982521, 14.131516], [0.681532, 2.056282, 13.466022], [2.038793, 4.320284, 12.80644], [0.680006, 6.599949, 12.181405], [2.038793, 0.695773, 11.557511], [0.681281, 2.945339, 10.902775], [2.038793, 5.239032, 10.275632], [0.665963, 7.494165, 9.638399], [2.038793, 1.571285, 8.997774], [0.666707, 3.826852, 8.376336], [2.038793, 6.165991, 7.483358], [0.652007, 0.265313, 7.041689], [2.038793, 2.526404, 6.480528], [0.651628, 4.635988, 5.779758], [3.39788, 7.557895, 16.394552], [4.757106, 1.577012, 17.002713], [3.399194, 3.924234, 17.554376], [4.754976, 6.140358, 18.239205], [3.396694, 0.255829, 18.904965], [4.757274, 2.530706, 19.510926], [3.398578, 4.777108, 20.142701], [4.758276, 7.028117, 20.788965], [3.398062, 1.172269, 0.325967], [4.755834, 3.413112, 0.981022], [3.395738, 5.671626, 1.592096], [4.759055, 7.945233, 2.21269], [3.399243, 2.049098, 2.89348], [4.758637, 4.292528, 3.530959], [3.399177, 6.608872, 4.099976], [4.76055, 0.629343, 4.740985], [4.76497, 3.473085, 15.301379], [3.399146, 5.650323, 14.700006], [4.75485, 7.9917, 14.141493], [3.396054, 2.056282, 13.466022], [4.754009, 4.329879, 12.792596], [3.39758, 6.599949, 12.181405], [4.76148, 0.699756, 11.565129], [3.396305, 2.945339, 10.902775], [4.749437, 5.242274, 10.259263], [3.411623, 7.494165, 9.638399], [4.768361, 1.585711, 9.008598], [3.410879, 3.826852, 8.376336], [4.806205, 6.113223, 7.710147], [3.42558, 0.265313, 7.041689], [4.780928, 2.506239, 6.48205], [3.425958, 4.635988, 5.779758], [6.116289, 7.55244, 16.396174], [7.475472, 1.577012, 17.002713], [6.116289, 3.922123, 17.559132], [7.477602, 6.140358, 18.239205], [6.116289, 0.255818, 18.905953], [7.475304, 2.530706, 19.510926], [6.116289, 4.778214, 20.143254], [7.474302, 7.028117, 20.788965], [6.116289, 1.174422, 0.325717], [7.476744, 3.413112, 0.981022], [6.116289, 5.670411, 1.601897], [7.473523, 7.945233, 2.21269], [6.116289, 2.053993, 2.891457], [7.473941, 4.292528, 3.530959], [6.116289, 6.611312, 4.117737], [7.472028, 0.629343, 4.740985], [7.467608, 3.473085, 15.301379], [6.116289, 5.655167, 14.687954], [7.477728, 7.9917, 14.141493], [6.116289, 2.050639, 13.442365], [7.478569, 4.329879, 12.792596], [6.116289, 6.597593, 12.179511], [7.471098, 0.699756, 11.565129], [6.116289, 2.959199, 10.910554], [7.483141, 5.242274, 10.259263], [6.116289, 7.508316, 9.607115], [7.464217, 1.585711, 9.008598], [6.116289, 3.860276, 8.374728], [7.426374, 6.113223, 7.710147], [6.116289, 0.184463, 7.015826], [7.451651, 2.506239, 6.48205], [6.116289, 4.682327, 5.824283]]}}, {"cell": "clean Σ5(100) twist boundary", "k_mesh": [4, 4, 2], "energy_eV": -1194859.4701847893, "stress_GPa": [[1.1588, 0.0, -0.0], [0.0, 1.1588, -0.0], [-0.0, -0.0, -0.0754]], "total_site_moment_bohr_magnetons": 0.0, "start_made_by": "relaxation in the learned potential PET-OMat", "start_angstrom": {"symbols": ["Ir", "Ir", "Ir", "Ir", "Ir", "Ir", "Ir", "Ir", "Ir", "Ir", "Ir", "Ir", "Ir", "Ir", "Ir", "Ir", "Ir", "Ir", "Ir", "Ir", "Ir", "Ir", "Ir", "Ir", "Ir", "Ir", "Ir", "Ir", "Ir", "Ir", "Ir", "Ir", "Ir", "Ir", "Ir", "Ir", "Ir", "Ir", "Ir", "Ir", "Ir", "Ir", "Ir", "Ir", "Ir", "Ir", "Ir", "Ir", "Ir", "Ir", "Ir", "Ir", "Ir", "Ir", "Ir", "Ir", "Ir", "Ir", "Ir", "Ir", "Ir", "Ir", "Ir", "Ir", "Ir", "Ir", "Ir", "Ir", "Ir", "Ir", "Ir", "Ir", "Ir", "Ir", "Ir", "Ir", "Ir", "Ir", "Ir", "Ir", "Ir", "Ir", "Ir", "Ir", "Ir", "Ir", "Ir", "Ir", "Ir", "Ir", "Ir", "Ir", "Ir", "Ir", "Ir", "Ir", "Ir", "Ir", "Ir", "Ir"], "cell": [[8.154992, -2.718331, 0.0], [2.718331, 8.154992, 0.0], [0.0, 0.0, 19.742347]], "positions": [[7.869283, 2.595822, 15.988412], [2.447901, 2.577723, 15.988412], [2.449311, 5.312743, 15.67118], [10.605713, 5.329432, 15.988412], [7.902661, -0.125328, 15.988412], [9.24627, 3.935602, 17.812352], [3.807344, 3.971553, 17.812352], [6.508831, 1.234114, 17.812352], [1.090146, 1.235247, 17.849702], [9.263113, 1.236379, 17.812352], [10.581943, 5.308382, 0.010557], [7.881611, -0.101558, 0.010557], [7.890333, 2.572052, 0.010557], [2.471671, 2.598773, 0.010557], [2.449311, 5.312743, 0.010557], [1.090146, 1.235247, 1.913758], [9.263113, 1.236379, 1.951109], [9.24627, 3.935602, 1.951109], [3.807344, 3.971553, 1.951109], [6.508831, 1.234114, 1.951109], [2.447901, 2.577723, 3.775049], [2.449311, 5.312743, 4.09228], [5.169051, 2.611102, 3.775049], [7.902661, -0.125328, 3.775049], [7.869283, 2.595822, 3.775049], [8.715669, 2.313693, 13.646222], [2.73003, 3.424109, 13.646222], [10.323584, 4.483046, 13.646222], [7.056275, 0.1568, 13.646222], [1.090146, 1.235247, 13.963454], [2.449311, 5.312743, 11.784931], [4.635667, 3.695446, 11.822282], [6.784939, 2.062438, 11.822282], [8.987006, 0.408056, 11.822282], [8.417947, 4.211709, 11.822282], [7.087378, 0.163186, 9.88173], [1.090146, 1.235247, 9.88173], [8.684567, 2.307308, 9.88173], [2.736415, 3.393007, 9.88173], [10.317198, 4.514148, 9.88173], [8.987006, 0.408056, 7.941179], [2.981285, 1.493379, 7.941179], [2.449311, 5.312743, 7.978529], [4.635667, 3.695446, 7.941179], [6.784939, 2.062438, 7.941179], [2.73003, 3.424109, 6.117239], [10.323584, 4.483046, 6.117239], [7.056275, 0.1568, 6.117239], [1.090146, 1.235247, 5.800007], [8.715669, 2.313693, 6.117239], [2.432621, -0.122508, 15.988412], [7.884562, 5.296053, 15.988412], [5.167641, -0.123918, 15.67118], [5.169051, 2.611102, 15.988412], [5.184331, 5.311333, 15.988412], [3.809609, 1.217271, 17.812352], [6.525674, -1.465108, 17.812352], [3.7905, 6.670776, 17.812352], [6.526807, 3.953578, 17.849702], [6.544783, 6.673041, 17.812352], [5.145281, 2.590051, 0.010557], [5.163281, 5.335103, 0.010557], [2.453672, -0.146278, 0.010557], [7.908332, 5.317104, 0.010557], [5.167641, -0.123918, 0.010557], [6.526807, 3.953578, 1.913758], [6.544783, 6.673041, 1.951109], [3.809609, 1.217271, 1.951109], [6.525674, -1.465108, 1.951109], [3.7905, 6.670776, 1.951109], [7.884562, 5.296053, 3.775049], [5.167641, -0.123918, 4.09228], [10.605713, 5.329432, 3.775049], [5.184331, 5.311333, 3.775049], [2.432621, -0.122508, 3.775049], [3.279008, -0.404637, 13.646222], [8.166691, 6.14244, 13.646222], [4.886923, 1.764716, 13.646222], [4.337945, 5.593462, 13.646222], [6.526807, 3.953578, 13.963454], [5.167641, -0.123918, 11.784931], [7.353997, -1.741215, 11.822282], [4.066608, 7.499099, 11.822282], [6.268675, 5.844717, 11.822282], [2.981285, 1.493379, 11.822282], [4.369047, 5.599847, 9.88173], [6.526807, 3.953578, 9.88173], [3.247905, -0.411023, 9.88173], [8.173077, 6.111337, 9.88173], [4.880537, 1.795818, 9.88173], [6.268675, 5.844717, 7.941179], [8.417947, 4.211709, 7.941179], [5.167641, -0.123918, 7.978529], [7.353997, -1.741215, 7.941179], [4.066608, 7.499099, 7.941179], [8.166691, 6.14244, 6.117239], [4.886923, 1.764716, 6.117239], [4.337945, 5.593462, 6.117239], [6.526807, 3.953578, 5.800007], [3.279008, -0.404637, 6.117239]]}, "relaxed_by_dft_angstrom": {"symbols": ["Ir", "Ir", "Ir", "Ir", "Ir", "Ir", "Ir", "Ir", "Ir", "Ir", "Ir", "Ir", "Ir", "Ir", "Ir", "Ir", "Ir", "Ir", "Ir", "Ir", "Ir", "Ir", "Ir", "Ir", "Ir", "Ir", "Ir", "Ir", "Ir", "Ir", "Ir", "Ir", "Ir", "Ir", "Ir", "Ir", "Ir", "Ir", "Ir", "Ir", "Ir", "Ir", "Ir", "Ir", "Ir", "Ir", "Ir", "Ir", "Ir", "Ir", "Ir", "Ir", "Ir", "Ir", "Ir", "Ir", "Ir", "Ir", "Ir", "Ir", "Ir", "Ir", "Ir", "Ir", "Ir", "Ir", "Ir", "Ir", "Ir", "Ir", "Ir", "Ir", "Ir", "Ir", "Ir", "Ir", "Ir", "Ir", "Ir", "Ir", "Ir", "Ir", "Ir", "Ir", "Ir", "Ir", "Ir", "Ir", "Ir", "Ir", "Ir", "Ir", "Ir", "Ir", "Ir", "Ir", "Ir", "Ir", "Ir", "Ir"], "cell": [[8.154992, -2.718331, 0.0], [2.718331, 8.154992, 0.0], [0.0, 0.0, 19.742347]], "positions": [[7.865153, 2.603709, 15.983726], [2.440014, 2.573593, 15.983726], [2.449311, 5.312743, 15.682297], [10.6136, 5.333562, 15.983726], [7.906791, -0.133215, 15.983726], [9.245065, 3.939714, 17.816156], [3.808549, 3.967441, 17.816156], [6.512943, 1.235319, 17.816156], [1.090145, 1.235247, 17.852716], [9.259001, 1.235174, 17.816156], [10.582597, 5.306765, 0.010557], [7.879994, -0.102212, 0.010557], [7.89195, 2.572706, 0.010557], [2.471017, 2.60039, 0.010557], [2.449311, 5.312743, 0.010557], [1.090145, 1.235247, 1.910745], [9.259001, 1.235174, 1.947305], [9.245065, 3.939714, 1.947305], [3.808549, 3.967441, 1.947305], [6.512943, 1.235319, 1.947305], [2.440014, 2.573593, 3.779735], [2.449311, 5.312743, 4.081163], [5.176938, 2.615231, 3.779735], [7.906791, -0.133215, 3.779735], [7.865153, 2.603709, 3.779735], [8.723705, 2.317525, 13.650908], [2.726198, 3.432145, 13.650908], [10.327416, 4.47501, 13.650908], [7.04824, 0.152968, 13.650908], [1.090145, 1.235247, 13.952337], [2.449311, 5.312743, 11.781919], [4.632236, 3.692879, 11.818478], [6.787506, 2.059006, 11.818478], [8.984439, 0.411487, 11.818478], [8.421378, 4.214276, 11.818478], [7.088279, 0.161693, 9.88173], [1.090145, 1.235247, 9.88173], [8.683665, 2.308801, 9.88173], [2.734922, 3.392105, 9.88173], [10.318692, 4.51505, 9.88173], [8.984439, 0.411487, 7.944983], [2.984717, 1.495946, 7.944983], [2.449311, 5.312743, 7.981542], [4.632236, 3.692879, 7.944983], [6.787506, 2.059006, 7.944983], [2.726198, 3.432145, 6.112553], [10.327416, 4.47501, 6.112553], [7.04824, 0.152968, 6.112553], [1.090145, 1.235247, 5.811124], [8.723705, 2.317525, 6.112553], [2.428492, -0.114621, 15.983726], [7.876675, 5.291924, 15.983726], [5.167641, -0.123918, 15.682297], [5.176938, 2.615231, 15.983726], [5.188461, 5.303446, 15.983726], [3.808404, 1.221383, 17.816156], [6.526879, -1.46922, 17.816156], [3.794613, 6.671981, 17.816156], [6.526807, 3.953578, 17.852716], [6.540671, 6.671836, 17.816156], [5.145935, 2.588434, 0.010557], [5.161664, 5.334449, 0.010557], [2.455289, -0.145625, 0.010557], [7.907679, 5.318721, 0.010557], [5.167641, -0.123918, 0.010557], [6.526807, 3.953578, 1.910745], [6.540671, 6.671836, 1.947305], [3.808404, 1.221383, 1.947305], [6.526879, -1.46922, 1.947305], [3.794613, 6.671981, 1.947305], [7.876675, 5.291924, 3.779735], [5.167641, -0.123918, 4.081163], [10.6136, 5.333562, 3.779735], [5.188461, 5.303446, 3.779735], [2.428492, -0.114621, 3.779735], [3.287043, -0.400805, 13.650908], [8.162859, 6.150475, 13.650908], [4.890755, 1.75668, 13.650908], [4.329909, 5.58963, 13.650908], [6.526807, 3.953578, 13.952337], [5.167641, -0.123918, 11.781919], [7.350566, -1.743783, 11.818478], [4.069175, 7.495668, 11.818478], [6.266108, 5.848149, 11.818478], [2.984717, 1.495946, 11.818478], [4.369949, 5.598354, 9.88173], [6.526807, 3.953578, 9.88173], [3.247004, -0.40953, 9.88173], [8.171584, 6.110436, 9.88173], [4.88203, 1.796719, 9.88173], [6.266108, 5.848149, 7.944983], [8.421378, 4.214276, 7.944983], [5.167641, -0.123918, 7.981542], [7.350566, -1.743783, 7.944983], [4.069175, 7.495668, 7.944983], [8.162859, 6.150475, 6.112553], [4.890755, 1.75668, 6.112553], [4.329909, 5.58963, 6.112553], [6.526807, 3.953578, 5.811124], [3.287043, -0.400805, 6.112553]]}}, {"cell": "Σ5(100) twist boundary with one Te", "site": "in place of one Ir, 0.1 Å from site 1, with like sites only 2.50 Å apart, 10 neighbours at 2.51–2.87 Å and the next at 3.45", "energy_from_the_grain_eV": -1.317, "k_mesh": [4, 4, 2], "energy_eV": -1189904.3180720387, "stress_GPa": [[-0.2601, 0.0044, -0.0185], [0.0044, 0.0073, -0.129], [-0.0185, -0.129, -1.6185]], "total_site_moment_bohr_magnetons": 0.0, "start_made_by": "relaxation in the learned potential PET-OMat", "start_angstrom": {"symbols": ["Ir", "Ir", "Ir", "Ir", "Ir", "Ir", "Ir", "Ir", "Ir", "Ir", "Ir", "Ir", "Ir", "Ir", "Ir", "Ir", "Ir", "Ir", "Ir", "Ir", "Ir", "Ir", "Ir", "Ir", "Ir", "Ir", "Ir", "Ir", "Ir", "Ir", "Ir", "Ir", "Ir", "Ir", "Ir", "Ir", "Ir", "Ir", "Ir", "Ir", "Ir", "Ir", "Ir", "Ir", "Ir", "Ir", "Ir", "Te", "Ir", "Ir", "Ir", "Ir", "Ir", "Ir", "Ir", "Ir", "Ir", "Ir", "Ir", "Ir", "Ir", "Ir", "Ir", "Ir", "Ir", "Ir", "Ir", "Ir", "Ir", "Ir", "Ir", "Ir", "Ir", "Ir", "Ir", "Ir", "Ir", "Ir", "Ir", "Ir", "Ir", "Ir", "Ir", "Ir", "Ir", "Ir", "Ir", "Ir", "Ir", "Ir", "Ir", "Ir", "Ir", "Ir", "Ir", "Ir", "Ir", "Ir", "Ir", "Ir"], "cell": [[8.154992, -2.718331, 0.0], [2.718331, 8.154992, 0.0], [0.0, 0.0, 19.742347]], "positions": [[7.868258, 2.599167, 15.989809], [2.444017, 2.569789, 15.985268], [2.452583, 5.314789, 15.689754], [10.61904, 5.333054, 15.990657], [7.913047, -0.136603, 15.987446], [9.25224, 3.934861, 17.815499], [3.812319, 3.96359, 17.812997], [6.516448, 1.230201, 17.8168], [1.096263, 1.231096, 17.854073], [9.26299, 1.231928, 17.814961], [10.588108, 5.300009, 0.006503], [7.886772, -0.106961, 0.009595], [7.89882, 2.566288, 0.009733], [2.47681, 2.597534, 0.004673], [2.457694, 5.305433, 0.007291], [1.108929, 1.215896, 1.88846], [9.280196, 1.241053, 1.932916], [9.255712, 3.938949, 1.937874], [3.815282, 3.960293, 1.943744], [6.516132, 1.231318, 1.933542], [2.448933, 2.566658, 3.787894], [2.458173, 5.307805, 4.07249], [5.189559, 2.609022, 3.770334], [7.939487, -0.153875, 3.723621], [7.8753, 2.598973, 3.769725], [8.722425, 2.325999, 13.660746], [2.720913, 3.444704, 13.660125], [10.322122, 4.487866, 13.661092], [7.044118, 0.166101, 13.663916], [1.088055, 1.242599, 13.959101], [2.441774, 5.336615, 11.793882], [4.616175, 3.702954, 11.829185], [6.783571, 2.073176, 11.835034], [8.981186, 0.423485, 11.832261], [8.415651, 4.226906, 11.840194], [7.08529, 0.176524, 9.884898], [1.079961, 1.251797, 9.897565], [8.678075, 2.325264, 9.903369], [2.740517, 3.408381, 9.903997], [10.320008, 4.518671, 9.910221], [9.012402, 0.445929, 8.004343], [2.97505, 1.504349, 7.960306], [2.453236, 5.33999, 8.004171], [4.616752, 3.703917, 7.962013], [6.780225, 2.123129, 8.003797], [2.703681, 3.455401, 6.121361], [10.335277, 4.502976, 6.122627], [7.022707, 0.182415, 6.04342], [1.155977, 1.181637, 5.819466], [8.758409, 2.382984, 6.118142], [2.43212, -0.118431, 15.988407], [7.883623, 5.287421, 15.985832], [5.17161, -0.122835, 15.691353], [5.181333, 2.613091, 15.989303], [5.196728, 5.298889, 15.984873], [3.813853, 1.216557, 17.814948], [6.531809, -1.472771, 17.817038], [3.800575, 6.665298, 17.813662], [6.531568, 3.948329, 17.853395], [6.545186, 6.666693, 17.814336], [5.149974, 2.583543, 0.00824], [5.167165, 5.328279, 0.00716], [2.460608, -0.151694, 0.004756], [7.912133, 5.31074, 0.001491], [5.172514, -0.130942, 0.006077], [6.532553, 3.946058, 1.902622], [6.536453, 6.655946, 1.933113], [3.810535, 1.218106, 1.940706], [6.524446, -1.486811, 1.930763], [3.798906, 6.66133, 1.943899], [7.879369, 5.281275, 3.770328], [5.108918, -0.145703, 3.997447], [10.614088, 5.329563, 3.774897], [5.192001, 5.292541, 3.781209], [2.427539, -0.129029, 3.77064], [3.2873, -0.387441, 13.65982], [8.159626, 6.166518, 13.663044], [4.886498, 1.769853, 13.660183], [4.32563, 5.602177, 13.665167], [6.528397, 3.961776, 13.95664], [5.164309, -0.10865, 11.795785], [7.347008, -1.730101, 11.833129], [4.074251, 7.511897, 11.831908], [6.264684, 5.850541, 11.83183], [2.978929, 1.507704, 11.83628], [4.366302, 5.611824, 9.906171], [6.521296, 3.982744, 9.909468], [3.231332, -0.395344, 9.908203], [8.174217, 6.128776, 9.901388], [4.880793, 1.811881, 9.89921], [6.253588, 5.853066, 7.973558], [8.427487, 4.240095, 7.969182], [5.128253, -0.115866, 8.037052], [7.359095, -1.747031, 7.979162], [4.075595, 7.505799, 7.958162], [8.113995, 6.119241, 6.122648], [4.846005, 1.789978, 6.117441], [4.331511, 5.591105, 6.120377], [6.514675, 3.931507, 5.80177], [3.299429, -0.41012, 6.120566]]}, "relaxed_by_dft_angstrom": {"symbols": ["Ir", "Ir", "Ir", "Ir", "Ir", "Ir", "Ir", "Ir", "Ir", "Ir", "Ir", "Ir", "Ir", "Ir", "Ir", "Ir", "Ir", "Ir", "Ir", "Ir", "Ir", "Ir", "Ir", "Ir", "Ir", "Ir", "Ir", "Ir", "Ir", "Ir", "Ir", "Ir", "Ir", "Ir", "Ir", "Ir", "Ir", "Ir", "Ir", "Ir", "Ir", "Ir", "Ir", "Ir", "Ir", "Ir", "Ir", "Te", "Ir", "Ir", "Ir", "Ir", "Ir", "Ir", "Ir", "Ir", "Ir", "Ir", "Ir", "Ir", "Ir", "Ir", "Ir", "Ir", "Ir", "Ir", "Ir", "Ir", "Ir", "Ir", "Ir", "Ir", "Ir", "Ir", "Ir", "Ir", "Ir", "Ir", "Ir", "Ir", "Ir", "Ir", "Ir", "Ir", "Ir", "Ir", "Ir", "Ir", "Ir", "Ir", "Ir", "Ir", "Ir", "Ir", "Ir", "Ir", "Ir", "Ir", "Ir", "Ir"], "cell": [[8.154992, -2.718331, 0.0], [2.718331, 8.154992, 0.0], [0.0, 0.0, 19.742347]], "positions": [[7.867464, 2.598453, 15.988335], [2.442552, 2.57213, 15.985927], [2.452898, 5.309986, 15.690541], [10.618556, 5.332549, 15.99038], [7.910186, -0.137178, 15.987713], [9.249564, 3.934728, 17.815059], [3.809325, 3.965458, 17.812505], [6.514074, 1.231106, 17.815536], [1.095858, 1.231922, 17.854136], [9.261442, 1.231855, 17.815602], [10.584936, 5.303182, 0.006931], [7.883509, -0.107985, 0.00743], [7.897459, 2.565708, 0.008129], [2.476329, 2.597091, 0.009781], [2.455564, 5.306434, 0.007886], [1.101913, 1.222688, 1.898173], [9.275661, 1.240746, 1.932283], [9.253132, 3.943826, 1.934545], [3.810831, 3.963381, 1.940278], [6.511279, 1.234315, 1.931942], [2.450217, 2.569353, 3.782847], [2.45477, 5.306498, 4.082738], [5.189114, 2.614572, 3.771226], [7.92593, -0.142022, 3.729855], [7.875712, 2.599736, 3.759588], [8.723727, 2.325866, 13.660975], [2.728262, 3.44177, 13.659298], [10.32141, 4.484211, 13.66542], [7.048073, 0.166486, 13.663135], [1.092066, 1.244658, 13.955202], [2.446399, 5.332529, 11.794277], [4.62295, 3.701401, 11.828865], [6.786783, 2.073635, 11.834309], [8.983229, 0.422331, 11.833977], [8.420096, 4.225228, 11.838429], [7.090385, 0.17479, 9.890781], [1.084025, 1.249104, 9.898916], [8.686259, 2.321235, 9.902244], [2.742264, 3.407886, 9.900228], [10.322124, 4.515663, 9.91026], [9.014963, 0.438691, 7.995458], [2.977132, 1.501486, 7.965742], [2.454048, 5.34007, 8.000478], [4.623938, 3.706803, 7.95728], [6.78496, 2.121994, 7.99482], [2.712079, 3.449653, 6.117778], [10.334674, 4.500618, 6.117354], [7.012833, 0.171573, 6.050526], [1.151773, 1.184429, 5.821704], [8.75096, 2.380783, 6.115418], [2.430236, -0.11988, 15.987305], [7.882249, 5.288669, 15.985605], [5.169672, -0.125218, 15.691501], [5.179995, 2.612692, 15.989475], [5.190187, 5.300068, 15.987843], [3.811562, 1.217007, 17.813531], [6.529686, -1.471802, 17.816833], [3.797037, 6.667889, 17.814345], [6.530113, 3.94865, 17.853929], [6.54429, 6.66782, 17.814385], [5.145932, 2.582872, 0.00755], [5.165799, 5.331034, 0.009298], [2.457, -0.150933, 0.005667], [7.907998, 5.311521, 0.001351], [5.16968, -0.130204, 0.004401], [6.530614, 3.948507, 1.899872], [6.540835, 6.660633, 1.939638], [3.812201, 1.212793, 1.941818], [6.518625, -1.4813, 1.934152], [3.797448, 6.662583, 1.944006], [7.875614, 5.276326, 3.771827], [5.102527, -0.142093, 4.024605], [10.607405, 5.33021, 3.772688], [5.186812, 5.293309, 3.779479], [2.416761, -0.1208, 3.774703], [3.289202, -0.383285, 13.661765], [8.160247, 6.165567, 13.662155], [4.890904, 1.773358, 13.657317], [4.331215, 5.602165, 13.663365], [6.530586, 3.965884, 13.961467], [5.169232, -0.108775, 11.794871], [7.349544, -1.732079, 11.833331], [4.073391, 7.512785, 11.837759], [6.267074, 5.84889, 11.831651], [2.9849, 1.506749, 11.831544], [4.369545, 5.612041, 9.907322], [6.525606, 3.978795, 9.902841], [3.232337, -0.397401, 9.906248], [8.173897, 6.125995, 9.902766], [4.883097, 1.811931, 9.893423], [6.25694, 5.855928, 7.971398], [8.434122, 4.235278, 7.97284], [5.132573, -0.121368, 8.040418], [7.371692, -1.746593, 7.974774], [4.077284, 7.506643, 7.953897], [8.117542, 6.113334, 6.121302], [4.845077, 1.789303, 6.118651], [4.330301, 5.595596, 6.117502], [6.513658, 3.93087, 5.804274], [3.308556, -0.411985, 6.114598]]}}, {"cell": "Σ5(100) twist boundary with one Te", "site": "in place of one Ir, 0.1 Å from site 2, 12 neighbours at 2.76–3.04 Å and the next at 3.77", "energy_from_the_grain_eV": -1.302, "k_mesh": [4, 4, 2], "energy_eV": -1189904.2725191254, "stress_GPa": [[-0.1245, 0.0, -0.0], [0.0, -0.1245, -0.0], [-0.0, -0.0, -2.5222]], "total_site_moment_bohr_magnetons": 0.0, "start_made_by": "relaxation in the learned potential PET-OMat", "start_angstrom": {"symbols": ["Ir", "Ir", "Ir", "Ir", "Ir", "Ir", "Ir", "Ir", "Ir", "Ir", "Ir", "Ir", "Ir", "Ir", "Ir", "Ir", "Ir", "Ir", "Ir", "Ir", "Ir", "Ir", "Ir", "Ir", "Ir", "Ir", "Ir", "Ir", "Ir", "Ir", "Ir", "Ir", "Ir", "Ir", "Ir", "Ir", "Ir", "Ir", "Ir", "Ir", "Ir", "Ir", "Ir", "Ir", "Ir", "Ir", "Ir", "Ir", "Te", "Ir", "Ir", "Ir", "Ir", "Ir", "Ir", "Ir", "Ir", "Ir", "Ir", "Ir", "Ir", "Ir", "Ir", "Ir", "Ir", "Ir", "Ir", "Ir", "Ir", "Ir", "Ir", "Ir", "Ir", "Ir", "Ir", "Ir", "Ir", "Ir", "Ir", "Ir", "Ir", "Ir", "Ir", "Ir", "Ir", "Ir", "Ir", "Ir", "Ir", "Ir", "Ir", "Ir", "Ir", "Ir", "Ir", "Ir", "Ir", "Ir", "Ir", "Ir"], "cell": [[8.154992, -2.718331, 0.0], [2.718331, 8.154992, 0.0], [0.0, 0.0, 19.742347]], "positions": [[7.864448, 2.605934, 15.985736], [2.439714, 2.574758, 15.986708], [2.450028, 5.316212, 15.691242], [10.615334, 5.339335, 15.986708], [7.909812, -0.130763, 15.986708], [9.247069, 3.942113, 17.810857], [3.80798, 3.97198, 17.810857], [6.51259, 1.237502, 17.810857], [1.090862, 1.238716, 17.852044], [9.259131, 1.238261, 17.813067], [10.582378, 5.310602, 0.005579], [7.88108, -0.097806, 0.005579], [7.893654, 2.581278, -0.00044], [2.472671, 2.60349, 0.005579], [2.450028, 5.316212, -0.001859], [1.090862, 1.238716, 1.899208], [9.256845, 1.250763, 1.926174], [9.225947, 3.929408, 1.919217], [3.829102, 3.984685, 1.919217], [6.499886, 1.258624, 1.919217], [2.461346, 2.614295, 3.722158], [2.450028, 5.316212, 4.099508], [5.174076, 2.617197, 3.780453], [7.870275, -0.109132, 3.722158], [7.867372, 2.603599, 3.780453], [8.726184, 2.318183, 13.663376], [2.729261, 3.436196, 13.663286], [10.325787, 4.477897, 13.663286], [7.048375, 0.158783, 13.663286], [1.090862, 1.238716, 13.956133], [2.450028, 5.316212, 11.801781], [4.633193, 3.702769, 11.837006], [6.781803, 2.062714, 11.837006], [8.986225, 0.415799, 11.836708], [8.421855, 4.211324, 11.837006], [7.090895, 0.167261, 9.90614], [1.090862, 1.238716, 9.898121], [8.681681, 2.328748, 9.91358], [2.737737, 3.393675, 9.90614], [10.317311, 4.520418, 9.90614], [8.980069, 0.445856, 8.013239], [3.016335, 1.504502, 8.013239], [2.450028, 5.316212, 8.002663], [4.635433, 3.699888, 7.968889], [6.784683, 2.064954, 7.968889], [2.752656, 3.455234, 6.126198], [10.302392, 4.458859, 6.126198], [7.029338, 0.182177, 6.126198], [1.090862, 1.238716, 5.693898], [8.716975, 2.306046, 6.127277], [2.426906, -0.110135, 15.986708], [7.878635, 5.29397, 15.985736], [5.168358, -0.12045, 15.691242], [5.176412, 2.620121, 15.985736], [5.1906, 5.308159, 15.985736], [3.80874, 1.225439, 17.813067], [6.527977, -1.466338, 17.813067], [3.795916, 6.67583, 17.813067], [6.527524, 3.957046, 17.842787], [6.542458, 6.676591, 17.810857], [5.151755, 2.590917, -0.00044], [5.161394, 5.332814, -0.00044], [2.455637, -0.143093, 0.005579], [7.903293, 5.323176, -0.00044], [5.168358, -0.12045, -0.001859], [6.527524, 3.957046, 1.909294], [6.555162, 6.655469, 1.919217], [3.821241, 1.227726, 1.926174], [6.515476, -1.468625, 1.926174], [3.798203, 6.663329, 1.926174], [7.880971, 5.296895, 3.780453], [5.168358, -0.12045, 4.099508], [10.593702, 5.299798, 3.722158], [5.187676, 5.310494, 3.780453], [2.466443, -0.131767, 3.722158], [3.288343, -0.399682, 13.663286], [8.166386, 6.155706, 13.663376], [4.888662, 1.758386, 13.663376], [4.328864, 5.595909, 13.663376], [6.527524, 3.957046, 13.962217], [5.168358, -0.12045, 11.801781], [7.35044, -1.739245, 11.836708], [4.068823, 7.498293, 11.836708], [6.273245, 5.851378, 11.837006], [2.986278, 1.498346, 11.836708], [4.373367, 5.585345, 9.91358], [6.527524, 3.957046, 9.90479], [3.245822, -0.40816, 9.90614], [8.155823, 6.111205, 9.91358], [4.899225, 1.802888, 9.91358], [6.270365, 5.849138, 7.968889], [8.419615, 4.214204, 7.968889], [5.168358, -0.12045, 8.002663], [7.320383, -1.745401, 8.013239], [4.074979, 7.468237, 8.013239], [8.178524, 6.146497, 6.127277], [4.876524, 1.767595, 6.127277], [4.338073, 5.608047, 6.127277], [6.527524, 3.957046, 5.809516], [3.30738, -0.423076, 6.126198]]}, "relaxed_by_dft_angstrom": {"symbols": ["Ir", "Ir", "Ir", "Ir", "Ir", "Ir", "Ir", "Ir", "Ir", "Ir", "Ir", "Ir", "Ir", "Ir", "Ir", "Ir", "Ir", "Ir", "Ir", "Ir", "Ir", "Ir", "Ir", "Ir", "Ir", "Ir", "Ir", "Ir", "Ir", "Ir", "Ir", "Ir", "Ir", "Ir", "Ir", "Ir", "Ir", "Ir", "Ir", "Ir", "Ir", "Ir", "Ir", "Ir", "Ir", "Ir", "Ir", "Ir", "Te", "Ir", "Ir", "Ir", "Ir", "Ir", "Ir", "Ir", "Ir", "Ir", "Ir", "Ir", "Ir", "Ir", "Ir", "Ir", "Ir", "Ir", "Ir", "Ir", "Ir", "Ir", "Ir", "Ir", "Ir", "Ir", "Ir", "Ir", "Ir", "Ir", "Ir", "Ir", "Ir", "Ir", "Ir", "Ir", "Ir", "Ir", "Ir", "Ir", "Ir", "Ir", "Ir", "Ir", "Ir", "Ir", "Ir", "Ir", "Ir", "Ir", "Ir", "Ir"], "cell": [[8.154992, -2.718331, 0.0], [2.718331, 8.154992, 0.0], [0.0, 0.0, 19.742347]], "positions": [[7.866476, 2.605943, 15.987525], [2.441248, 2.574164, 15.985482], [2.450028, 5.316212, 15.690377], [10.6138, 5.339928, 15.985482], [7.910406, -0.12923, 15.985482], [9.247904, 3.942055, 17.810588], [3.807144, 3.972037, 17.810588], [6.512533, 1.236666, 17.810588], [1.090863, 1.238716, 17.849947], [9.260433, 1.237942, 17.81277], [10.582587, 5.311209, 0.002999], [7.881686, -0.098017, 0.002999], [7.893174, 2.581707, -0.000117], [2.472461, 2.602884, 0.002999], [2.450028, 5.316212, 0.001831], [1.090863, 1.238716, 1.906092], [9.256152, 1.255035, 1.925833], [9.226684, 3.934447, 1.91951], [3.828364, 3.979646, 1.91951], [6.504924, 1.257886, 1.91951], [2.462126, 2.618252, 3.717359], [2.450028, 5.316212, 4.113162], [5.174108, 2.616821, 3.784379], [7.866319, -0.108352, 3.717359], [7.867749, 2.60363, 3.784379], [8.726522, 2.321, 13.663769], [2.727743, 3.436547, 13.662219], [10.327305, 4.477546, 13.662219], [7.048024, 0.157265, 13.662219], [1.090863, 1.238716, 13.957023], [2.450028, 5.316212, 11.79772], [4.633964, 3.700847, 11.837872], [6.783724, 2.063487, 11.837872], [8.986596, 0.416981, 11.837199], [8.421084, 4.213246, 11.837872], [7.08862, 0.167194, 9.905617], [1.090863, 1.238716, 9.897248], [8.681807, 2.328989, 9.912592], [2.737672, 3.39595, 9.905617], [10.317376, 4.518142, 9.905617], [8.982328, 0.443135, 8.011596], [3.013613, 1.502242, 8.011596], [2.450028, 5.316212, 7.998681], [4.633464, 3.69918, 7.970666], [6.785391, 2.062986, 7.970666], [2.757222, 3.450973, 6.121959], [10.297826, 4.46312, 6.121959], [7.033597, 0.186744, 6.121959], [1.090863, 1.238716, 5.677911], [8.71455, 2.303585, 6.130359], [2.426311, -0.11167, 15.985482], [7.878627, 5.295999, 15.987525], [5.168359, -0.12045, 15.690377], [5.176421, 2.618094, 15.987525], [5.188572, 5.308149, 15.987525], [3.80842, 1.224137, 17.81277], [6.528297, -1.465037, 17.81277], [3.794615, 6.676151, 17.81277], [6.527524, 3.957046, 17.842464], [6.542515, 6.677427, 17.810588], [5.152185, 2.591396, -0.000117], [5.161874, 5.332386, -0.000117], [2.455031, -0.142882, 0.002999], [7.902863, 5.322696, -0.000117], [5.168359, -0.12045, 0.001831], [6.527524, 3.957046, 1.910088], [6.550124, 6.656207, 1.91951], [3.825512, 1.228418, 1.925833], [6.511205, -1.469318, 1.925833], [3.798896, 6.659058, 1.925833], [7.88094, 5.297272, 3.784379], [5.168359, -0.12045, 4.113162], [10.592922, 5.295841, 3.717359], [5.187299, 5.310463, 3.784379], [2.470398, -0.132547, 3.717359], [3.288693, -0.398164, 13.662219], [8.163571, 6.156044, 13.663769], [4.891477, 1.758048, 13.663769], [4.328526, 5.593093, 13.663769], [6.527524, 3.957046, 13.966106], [5.168359, -0.12045, 11.79772], [7.349258, -1.738874, 11.837199], [4.068453, 7.497111, 11.837199], [6.271324, 5.850606, 11.837872], [2.987459, 1.497975, 11.837199], [4.373241, 5.585103, 9.912592], [6.527524, 3.957046, 9.908919], [3.248097, -0.408094, 9.905617], [8.155581, 6.111329, 9.912592], [4.899467, 1.802763, 9.912592], [6.269657, 5.851107, 7.970666], [8.421585, 4.214913, 7.970666], [5.168359, -0.12045, 7.998681], [7.323105, -1.743141, 8.011596], [4.07272, 7.470958, 8.011596], [8.180985, 6.144072, 6.130359], [4.874063, 1.770021, 6.130359], [4.340498, 5.610507, 6.130359], [6.527524, 3.957046, 5.815465], [3.30312, -0.427643, 6.121959]]}}], "run_times": ["r²SCAN equation of state in the DFT code (1 atoms): 7 s on 16 vCPUs (AMD EPYC).", "vibrations with the learned potential PET-OMat (108 atoms): 88 s on 16 vCPUs (AMD EPYC).", "search for sites, and vibrations, with the learned potential PET-OMat, 4 runs (88 to 108 atoms): 101 to 255 s each on 16 vCPUs (AMD EPYC).", "r²SCAN relaxation, 13 runs (88 to 108 atoms): 32 to 986 s each on 16 vCPUs (AMD EPYC, Intel Xeon).", "search for the boundary's structure with the learned potential PET-OMat, 3 runs (88 to 100 atoms): 63 to 69 s each on 16 vCPUs (AMD EPYC)."]}